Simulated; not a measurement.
{"material": "Mn in Al at 900 K", "family": "solutes at the grain boundaries of a chip's metals", "design": {"metal": "Al", "solute": "Mn", "kelvin": 900}, "subject": "A solute's segregation to high-angle grain boundaries of a metal", "method": "The DFT code: r²SCAN with PAW at 420 eV and Gaussian smearing of 0.2 eV, extrapolated to none, with spin where the host is Ni, and a starting spin on solutes that may keep one. One solute lies in a cube of 108 atoms, or at one of three high-angle boundaries in a periodic bicrystal of 88 to 100. The learned potential PET-OMat (or PET-MAD, for O and F in Ni) picks up to four sites at each, and DFT relaxes them. The boundaries' widths, the harmonic vibrations and the thermal expansion come from such a potential. White and Coghlan's isotherm combines the sites. Each energy is corrected, from DFT's stress, for the strain that the cell would release if the grain could swell or the boundary widen. The boundary's stiffness is the potential's.", "check_against_measurements": {"summary": "Fourteen pairs, eleven in Cu or Ni and one each in Al, Pt and Nb, were compared with tracer diffusion, Auger spectra, microanalysis and boundary energies (among them Divinski and co-workers' on Ag, Bi, Ge and Ni in Cu), whose methods can differ by 0.3 eV, and by 0.9 for Fe in Cu. The change between two solutes, which was tested only in Cu and Ni, was 0.28 eV off, against 0.46 for predicting no change (in Cu alone, 0.27 against 0.34), with 17 of 18 large changes in the right direction, and our values were on average 0.2 eV too strong, and up to 0.5, or 0.7 for Co in Nb, a metal that isn't offered because one of our boundaries in it is unsound. The measured values were about 0.6 of ours, so the error grows with the strength, and none stronger than −1.1 eV was checked outside Fe. In Fe, which isn't offered, ten pairs did worse than predicting no change (0.55 against 0.35). Six more pairs, whose measurements are probably only bounds, came out 0.2 to 0.7 eV stronger than those, and nothing checks a solute in Ag, the deepest site or the added volume. The clean boundaries' energies, which the reports print, failed a check against hot metals (0.92 J/m² in Cu, against 0.63).", "properties": {"free energy of segregation to the boundaries": {"bar": "missed, with an error in a change of 0.28 eV on the fourteen pairs that we picked after seeing the measurements and before calculating, which is just at the bar and beats the 0.46 of predicting no change, and of 0.47 eV, with 12 of 18 large changes in the right direction, under the rules as first written, where predicting no change gives 0.39", "least_change_taken_as_resolved": "0.55 eV"}}, "failed": {"a clean boundary's energy": "an error in a change of 0.60 in the logarithm, against a bar of 0.30 and 0.50 for predicting no change"}}, "limits": "Three ordered boundaries stand for a polycrystal's. The sites fill independently, so solutes neither attract nor repel one another, beyond their own images 7 to 10 Å away. Whether the solute would dissolve or precipitate isn't tested. A site is set aside if the boundary rebuilds around it and stays so without the solute. In the small cell one grain can slide about 1 Å towards a solute. Such sites are kept, and their number is rough. A solute with no preference comes out near −0.05 eV, since the sites that are counted can make several monolayers. A solute with spin starts from one state in each cell, and no lower one is sought. In test cells of non-magnetic metals, of which only Cu's had a grain boundary, other starts lowered none by more than 0.13 eV, except Co in Au (0.7 eV).", "values": [{"property": "volume that one dissolved atom adds", "value": -4.15, "unit": "Å³"}, {"property": "free energy of segregation to the boundaries", "value": -0.109, "unit": "eV"}, {"property": "segregation energy at the deepest site that was calculated", "value": -0.162, "unit": "eV"}], "free_energy_of_segregation_eV_by_kelvin": {"400": -0.099, "500": -0.09, "600": -0.087, "700": -0.09, "800": -0.098, "900": -0.109}, "report": "Al is fcc here, with a = 3.993 Å and a bulk modulus of 92 GPa.\nIn the grain, Mn (in place of one Al, 12 neighbours at 2.78 Å and the next at 4.01, +3.3 µB) changes the volume by -4.15 Å³, or -26% of one Al atom's. The learned potential PET-OMat relaxed that cell, and r²SCAN relaxed it further.\nThe energy to move one Mn from the grain to each site, without vibrations, so that a negative one attracts it. The learned potential PET-OMat picked and first relaxed these sites, and r²SCAN in the DFT code relaxed them further wherever its forces asked for that. A site's number names a place in that clean boundary, and is the same for every solute in this metal. Its count can take in other sites that are nearly alike.\n  Σ5(210) tilt, clean 0.66 J/m² at 0 K:\n    -0.16 eV, counted as 5.6 sites/nm² (interstitial, 10 neighbours at 2.45–2.99 Å and the next at 3.39, +2.2 µB)\n    +0.19 eV, counted as 5.6 sites/nm² (in place of one Al, 0.6 Å from site 1, with like sites only 2.54 Å apart, 9 neighbours at 2.46–2.60 Å and the next at 3.58, +2.4 µB)\n    +0.22 eV, counted as 5.6 sites/nm² (in place of one Al, 0.6 Å from site 1, with like sites only 2.54 Å apart, 9 neighbours at 2.46–2.60 Å and the next at 3.54, +2.4 µB)\n  Σ9(221) tilt, clean 0.61 J/m² at 0 K:\n    +0.08 eV, counted as 4.2 sites/nm² (in place of one Al, with the grains slid, 11 neighbours at 2.61–2.77 Å and the next at 3.89, +2.9 µB)\n    +0.20 eV, counted as 4.2 sites/nm² (in place of one Al, with the grains slid, 11 neighbours at 2.60–2.77 Å and the next at 3.91, +2.9 µB)\n    +0.52 eV, counted as 7.0 sites/nm² (interstitial, with like sites only 2.82 Å apart, 10 neighbours at 2.41–2.88 Å and the next at 3.92, +2.3 µB)\n  Σ5(100) twist, clean 0.49 J/m² at 0 K:\n    -0.16 eV, counted as 20.1 sites/nm² (in place of one Al, 0.0 Å from site 3, with like sites only 2.79 Å apart, 12 neighbours at 2.70–2.92 Å and the next at 4.00, +3.2 µB)\n    +0.14 eV, counted as 20.1 sites/nm² (in place of one Al, 0.2 Å from site 1, with like sites only 2.62 Å apart, 10 neighbours at 2.57–2.96 Å and the next at 3.78, +3.1 µB)\n    +0.43 eV, counted as 10.0 sites/nm² (interstitial, with like sites only 2.71 Å apart, 10 neighbours at 2.38–2.96 Å and the next at 4.15, +1.6 µB)\nTo the three boundaries together, at 900 K and a quarter of a monolayer, the free energy of segregation is -0.11 eV. It would be -0.10 without the vibrations and thermal expansion, which are the learned potential's, on the structures that it relaxed.", "cells": [{"cell": "clean grain", "dft_version": "0.2.0", "k_mesh": [8, 8, 8], "energy_eV": -58364.29508489518, "stress_GPa": [[-0.036, 0.0, -0.0], [0.0, -0.036, 0.0], [-0.0, 0.0, -0.036]], "total_site_moment_bohr_magnetons": 0.0, "start_made_by": "the ideal lattice", "start_angstrom": {"symbols": ["Al", "Al", "Al", "Al", "Al", "Al", "Al", "Al", "Al", "Al", "Al", "Al", "Al", "Al", "Al", "Al", "Al", "Al", "Al", "Al", "Al", "Al", "Al", "Al", "Al", "Al", "Al", "Al", "Al", "Al", "Al", "Al", "Al", "Al", "Al", "Al", "Al", "Al", "Al", "Al", "Al", "Al", "Al", "Al", "Al", "Al", "Al", "Al", "Al", "Al", "Al", "Al", "Al", "Al", "Al", "Al", "Al", "Al", "Al", "Al", "Al", "Al", "Al", "Al", "Al", "Al", "Al", "Al", "Al", "Al", "Al", "Al", "Al", "Al", "Al", "Al", "Al", "Al", "Al", "Al", "Al", "Al", "Al", "Al", "Al", "Al", "Al", "Al", "Al", "Al", "Al", "Al", "Al", "Al", "Al", "Al", "Al", "Al", "Al", "Al", "Al", "Al", "Al", "Al", "Al", "Al", "Al", "Al"], "cell": [[11.9796, 0.0, 0.0], [0.0, 11.9796, 0.0], [0.0, 0.0, 11.9796]], "positions": [[0.0, 0.0, 0.0], [0.0, 1.9966, 1.9966], [1.9966, 0.0, 1.9966], [1.9966, 1.9966, 0.0], [0.0, 0.0, 3.9932], [0.0, 1.9966, 5.9898], [1.9966, 0.0, 5.9898], [1.9966, 1.9966, 3.9932], [0.0, 0.0, 7.9864], [0.0, 1.9966, 9.983], [1.9966, 0.0, 9.983], [1.9966, 1.9966, 7.9864], [0.0, 3.9932, 0.0], [0.0, 5.9898, 1.9966], [1.9966, 3.9932, 1.9966], [1.9966, 5.9898, 0.0], [0.0, 3.9932, 3.9932], [0.0, 5.9898, 5.9898], [1.9966, 3.9932, 5.9898], [1.9966, 5.9898, 3.9932], [0.0, 3.9932, 7.9864], [0.0, 5.9898, 9.983], [1.9966, 3.9932, 9.983], [1.9966, 5.9898, 7.9864], [0.0, 7.9864, 0.0], [0.0, 9.983, 1.9966], [1.9966, 7.9864, 1.9966], [1.9966, 9.983, 0.0], [0.0, 7.9864, 3.9932], [0.0, 9.983, 5.9898], [1.9966, 7.9864, 5.9898], [1.9966, 9.983, 3.9932], [0.0, 7.9864, 7.9864], [0.0, 9.983, 9.983], [1.9966, 7.9864, 9.983], [1.9966, 9.983, 7.9864], [3.9932, 0.0, 0.0], [3.9932, 1.9966, 1.9966], [5.9898, 0.0, 1.9966], [5.9898, 1.9966, 0.0], [3.9932, 0.0, 3.9932], [3.9932, 1.9966, 5.9898], [5.9898, 0.0, 5.9898], [5.9898, 1.9966, 3.9932], [3.9932, 0.0, 7.9864], [3.9932, 1.9966, 9.983], [5.9898, 0.0, 9.983], [5.9898, 1.9966, 7.9864], [3.9932, 3.9932, 0.0], [3.9932, 5.9898, 1.9966], [5.9898, 3.9932, 1.9966], [5.9898, 5.9898, 0.0], [3.9932, 3.9932, 3.9932], [3.9932, 5.9898, 5.9898], [5.9898, 3.9932, 5.9898], [5.9898, 5.9898, 3.9932], [3.9932, 3.9932, 7.9864], [3.9932, 5.9898, 9.983], [5.9898, 3.9932, 9.983], [5.9898, 5.9898, 7.9864], [3.9932, 7.9864, 0.0], [3.9932, 9.983, 1.9966], [5.9898, 7.9864, 1.9966], [5.9898, 9.983, 0.0], [3.9932, 7.9864, 3.9932], [3.9932, 9.983, 5.9898], [5.9898, 7.9864, 5.9898], [5.9898, 9.983, 3.9932], [3.9932, 7.9864, 7.9864], [3.9932, 9.983, 9.983], [5.9898, 7.9864, 9.983], [5.9898, 9.983, 7.9864], [7.9864, 0.0, 0.0], [7.9864, 1.9966, 1.9966], [9.983, 0.0, 1.9966], [9.983, 1.9966, 0.0], [7.9864, 0.0, 3.9932], [7.9864, 1.9966, 5.9898], [9.983, 0.0, 5.9898], [9.983, 1.9966, 3.9932], [7.9864, 0.0, 7.9864], [7.9864, 1.9966, 9.983], [9.983, 0.0, 9.983], [9.983, 1.9966, 7.9864], [7.9864, 3.9932, 0.0], [7.9864, 5.9898, 1.9966], [9.983, 3.9932, 1.9966], [9.983, 5.9898, 0.0], [7.9864, 3.9932, 3.9932], [7.9864, 5.9898, 5.9898], [9.983, 3.9932, 5.9898], [9.983, 5.9898, 3.9932], [7.9864, 3.9932, 7.9864], [7.9864, 5.9898, 9.983], [9.983, 3.9932, 9.983], [9.983, 5.9898, 7.9864], [7.9864, 7.9864, 0.0], [7.9864, 9.983, 1.9966], [9.983, 7.9864, 1.9966], [9.983, 9.983, 0.0], [7.9864, 7.9864, 3.9932], [7.9864, 9.983, 5.9898], [9.983, 7.9864, 5.9898], [9.983, 9.983, 3.9932], [7.9864, 7.9864, 7.9864], [7.9864, 9.983, 9.983], [9.983, 7.9864, 9.983], [9.983, 9.983, 7.9864]]}, "relaxed_by_dft_angstrom": {"symbols": ["Al", "Al", "Al", "Al", "Al", "Al", "Al", "Al", "Al", "Al", "Al", "Al", "Al", "Al", "Al", "Al", "Al", "Al", "Al", "Al", "Al", "Al", "Al", "Al", "Al", "Al", "Al", "Al", "Al", "Al", "Al", "Al", "Al", "Al", "Al", "Al", "Al", "Al", "Al", "Al", "Al", "Al", "Al", "Al", "Al", "Al", "Al", "Al", "Al", "Al", "Al", "Al", "Al", "Al", "Al", "Al", "Al", "Al", "Al", "Al", "Al", "Al", "Al", "Al", "Al", "Al", "Al", "Al", "Al", "Al", "Al", "Al", "Al", "Al", "Al", "Al", "Al", "Al", "Al", "Al", "Al", "Al", "Al", "Al", "Al", "Al", "Al", "Al", "Al", "Al", "Al", "Al", "Al", "Al", "Al", "Al", "Al", "Al", "Al", "Al", "Al", "Al", "Al", "Al", "Al", "Al", "Al", "Al"], "cell": [[11.9796, 0.0, 0.0], [0.0, 11.9796, 0.0], [0.0, 0.0, 11.9796]], "positions": [[0.0, 0.0, -0.0], [0.0, 1.9966, 1.9966], [1.9966, 0.0, 1.9966], [1.9966, 1.9966, -0.0], [0.0, 0.0, 3.9932], [0.0, 1.9966, 5.9898], [1.9966, 0.0, 5.9898], [1.9966, 1.9966, 3.9932], [0.0, 0.0, 7.9864], [0.0, 1.9966, 9.983], [1.9966, 0.0, 9.983], [1.9966, 1.9966, 7.9864], [0.0, 3.9932, -0.0], [0.0, 5.9898, 1.9966], [1.9966, 3.9932, 1.9966], [1.9966, 5.9898, -0.0], [0.0, 3.9932, 3.9932], [0.0, 5.9898, 5.9898], [1.9966, 3.9932, 5.9898], [1.9966, 5.9898, 3.9932], [0.0, 3.9932, 7.9864], [0.0, 5.9898, 9.983], [1.9966, 3.9932, 9.983], [1.9966, 5.9898, 7.9864], [0.0, 7.9864, -0.0], [0.0, 9.983, 1.9966], [1.9966, 7.9864, 1.9966], [1.9966, 9.983, -0.0], [0.0, 7.9864, 3.9932], [0.0, 9.983, 5.9898], [1.9966, 7.9864, 5.9898], [1.9966, 9.983, 3.9932], [0.0, 7.9864, 7.9864], [0.0, 9.983, 9.983], [1.9966, 7.9864, 9.983], [1.9966, 9.983, 7.9864], [3.9932, 0.0, -0.0], [3.9932, 1.9966, 1.9966], [5.9898, 0.0, 1.9966], [5.9898, 1.9966, -0.0], [3.9932, 0.0, 3.9932], [3.9932, 1.9966, 5.9898], [5.9898, 0.0, 5.9898], [5.9898, 1.9966, 3.9932], [3.9932, 0.0, 7.9864], [3.9932, 1.9966, 9.983], [5.9898, 0.0, 9.983], [5.9898, 1.9966, 7.9864], [3.9932, 3.9932, -0.0], [3.9932, 5.9898, 1.9966], [5.9898, 3.9932, 1.9966], [5.9898, 5.9898, -0.0], [3.9932, 3.9932, 3.9932], [3.9932, 5.9898, 5.9898], [5.9898, 3.9932, 5.9898], [5.9898, 5.9898, 3.9932], [3.9932, 3.9932, 7.9864], [3.9932, 5.9898, 9.983], [5.9898, 3.9932, 9.983], [5.9898, 5.9898, 7.9864], [3.9932, 7.9864, -0.0], [3.9932, 9.983, 1.9966], [5.9898, 7.9864, 1.9966], [5.9898, 9.983, -0.0], [3.9932, 7.9864, 3.9932], [3.9932, 9.983, 5.9898], [5.9898, 7.9864, 5.9898], [5.9898, 9.983, 3.9932], [3.9932, 7.9864, 7.9864], [3.9932, 9.983, 9.983], [5.9898, 7.9864, 9.983], [5.9898, 9.983, 7.9864], [7.9864, 0.0, -0.0], [7.9864, 1.9966, 1.9966], [9.983, 0.0, 1.9966], [9.983, 1.9966, -0.0], [7.9864, 0.0, 3.9932], [7.9864, 1.9966, 5.9898], [9.983, 0.0, 5.9898], [9.983, 1.9966, 3.9932], [7.9864, 0.0, 7.9864], [7.9864, 1.9966, 9.983], [9.983, 0.0, 9.983], [9.983, 1.9966, 7.9864], [7.9864, 3.9932, -0.0], [7.9864, 5.9898, 1.9966], [9.983, 3.9932, 1.9966], [9.983, 5.9898, -0.0], [7.9864, 3.9932, 3.9932], [7.9864, 5.9898, 5.9898], [9.983, 3.9932, 5.9898], [9.983, 5.9898, 3.9932], [7.9864, 3.9932, 7.9864], [7.9864, 5.9898, 9.983], [9.983, 3.9932, 9.983], [9.983, 5.9898, 7.9864], [7.9864, 7.9864, -0.0], [7.9864, 9.983, 1.9966], [9.983, 7.9864, 1.9966], [9.983, 9.983, -0.0], [7.9864, 7.9864, 3.9932], [7.9864, 9.983, 5.9898], [9.983, 7.9864, 5.9898], [9.983, 9.983, 3.9932], [7.9864, 7.9864, 7.9864], [7.9864, 9.983, 9.983], [9.983, 7.9864, 9.983], [9.983, 9.983, 7.9864]]}}, {"cell": "grain with one Mn", "site": "in place of one Al, 12 neighbours at 2.78 Å and the next at 4.01, +3.3 µB", "energy_from_the_grain_eV": 0.0, "dft_version": "0.2.0", "k_mesh": [8, 8, 8], "energy_eV": -61728.4970667239, "stress_GPa": [[0.1856, -0.0, -0.0], [-0.0, 0.1856, -0.0], [-0.0, -0.0, 0.1856]], "total_site_moment_bohr_magnetons": 3.12, "start_made_by": "relaxation in the learned potential PET-OMat", "start_angstrom": {"symbols": ["Mn", "Al", "Al", "Al", "Al", "Al", "Al", "Al", "Al", "Al", "Al", "Al", "Al", "Al", "Al", "Al", "Al", "Al", "Al", "Al", "Al", "Al", "Al", "Al", "Al", "Al", "Al", "Al", "Al", "Al", "Al", "Al", "Al", "Al", "Al", "Al", "Al", "Al", "Al", "Al", "Al", "Al", "Al", "Al", "Al", "Al", "Al", "Al", "Al", "Al", "Al", "Al", "Al", "Al", "Al", "Al", "Al", "Al", "Al", "Al", "Al", "Al", "Al", "Al", "Al", "Al", "Al", "Al", "Al", "Al", "Al", "Al", "Al", "Al", "Al", "Al", "Al", "Al", "Al", "Al", "Al", "Al", "Al", "Al", "Al", "Al", "Al", "Al", "Al", "Al", "Al", "Al", "Al", "Al", "Al", "Al", "Al", "Al", "Al", "Al", "Al", "Al", "Al", "Al", "Al", "Al", "Al", "Al"], "cell": [[11.9796, 0.0, 0.0], [0.0, 11.9796, 0.0], [0.0, 0.0, 11.9796]], "positions": [[0.001141, 0.002503, 0.005775], [0.001141, 1.946222, 1.949494], [1.94486, 0.002503, 1.949494], [1.94486, 1.946222, 0.005775], [0.001141, 0.002503, 4.040102], [0.001141, 2.011546, 5.995575], [2.010184, 0.002503, 5.995575], [1.982165, 1.983527, 3.980529], [0.001141, 0.002503, 7.951048], [0.001141, 1.946222, 10.041656], [1.94486, 0.002503, 10.041656], [1.982165, 1.983527, 8.010621], [0.001141, 4.03683, 0.005775], [0.001141, 5.992303, 2.014818], [1.982165, 3.977257, 1.986799], [2.010184, 5.992303, 0.005775], [0.001141, 3.988653, 3.991925], [0.001141, 5.992303, 5.995575], [2.000116, 3.993127, 5.995575], [2.000116, 5.992303, 3.996399], [0.001141, 3.988653, 7.999225], [0.001141, 5.992303, 9.976332], [1.982165, 3.977257, 10.004352], [2.000116, 5.992303, 7.994751], [0.001141, 7.947776, 0.005775], [0.001141, 10.038384, 1.949494], [1.982165, 8.007349, 1.986799], [1.94486, 10.038384, 0.005775], [0.001141, 7.995953, 3.991925], [0.001141, 9.97306, 5.995575], [2.000116, 7.991479, 5.995575], [1.982165, 10.00108, 3.980529], [0.001141, 7.995953, 7.999225], [0.001141, 10.038384, 10.041656], [1.982165, 8.007349, 10.004352], [1.982165, 10.00108, 8.010621], [4.035468, 0.002503, 0.005775], [3.975895, 1.983527, 1.986799], [5.990941, 0.002503, 2.014818], [5.990941, 2.011546, 0.005775], [3.987292, 0.002503, 3.991925], [3.991766, 2.001478, 5.995575], [5.990941, 0.002503, 5.995575], [5.990941, 2.001478, 3.996399], [3.987292, 0.002503, 7.999225], [3.975895, 1.983527, 10.004352], [5.990941, 0.002503, 9.976332], [5.990941, 2.001478, 7.994751], [3.987292, 3.988653, 0.005775], [3.991766, 5.992303, 2.00475], [5.990941, 3.993127, 2.00475], [5.990941, 5.992303, 0.005775], [3.983962, 3.985324, 3.988596], [3.99755, 5.992303, 5.995575], [5.990941, 3.998911, 5.995575], [5.990941, 5.992303, 4.002183], [3.983962, 3.985324, 8.002554], [3.991766, 5.992303, 9.9864], [5.990941, 3.993127, 9.9864], [5.990941, 5.992303, 7.988967], [3.987292, 7.995953, 0.005775], [3.975895, 10.00108, 1.986799], [5.990941, 7.991479, 2.00475], [5.990941, 9.97306, 0.005775], [3.983962, 7.999282, 3.988596], [3.991766, 9.983128, 5.995575], [5.990941, 7.985695, 5.995575], [5.990941, 9.983128, 3.996399], [3.983962, 7.999282, 8.002554], [3.975895, 10.00108, 10.004352], [5.990941, 7.991479, 9.9864], [5.990941, 9.983128, 7.994751], [7.946415, 0.002503, 0.005775], [8.005988, 1.983527, 1.986799], [10.037023, 0.002503, 1.949494], [10.037023, 1.946222, 0.005775], [7.994591, 0.002503, 3.991925], [7.990117, 2.001478, 5.995575], [9.971699, 0.002503, 5.995575], [9.999718, 1.983527, 3.980529], [7.994591, 0.002503, 7.999225], [8.005988, 1.983527, 10.004352], [10.037023, 0.002503, 10.041656], [9.999718, 1.983527, 8.010621], [7.994591, 3.988653, 0.005775], [7.990117, 5.992303, 2.00475], [9.999718, 3.977257, 1.986799], [9.971699, 5.992303, 0.005775], [7.997921, 3.985324, 3.988596], [7.984333, 5.992303, 5.995575], [9.981767, 3.993127, 5.995575], [9.981767, 5.992303, 3.996399], [7.997921, 3.985324, 8.002554], [7.990117, 5.992303, 9.9864], [9.999718, 3.977257, 10.004352], [9.981767, 5.992303, 7.994751], [7.994591, 7.995953, 0.005775], [8.005988, 10.00108, 1.986799], [9.999718, 8.007349, 1.986799], [10.037023, 10.038384, 0.005775], [7.997921, 7.999282, 3.988596], [7.990117, 9.983128, 5.995575], [9.981767, 7.991479, 5.995575], [9.999718, 10.00108, 3.980529], [7.997921, 7.999282, 8.002554], [8.005988, 10.00108, 10.004352], [9.999718, 8.007349, 10.004352], [9.999718, 10.00108, 8.010621]]}, "relaxed_by_dft_angstrom": {"symbols": ["Mn", "Al", "Al", "Al", "Al", "Al", "Al", "Al", "Al", "Al", "Al", "Al", "Al", "Al", "Al", "Al", "Al", "Al", "Al", "Al", "Al", "Al", "Al", "Al", "Al", "Al", "Al", "Al", "Al", "Al", "Al", "Al", "Al", "Al", "Al", "Al", "Al", "Al", "Al", "Al", "Al", "Al", "Al", "Al", "Al", "Al", "Al", "Al", "Al", "Al", "Al", "Al", "Al", "Al", "Al", "Al", "Al", "Al", "Al", "Al", "Al", "Al", "Al", "Al", "Al", "Al", "Al", "Al", "Al", "Al", "Al", "Al", "Al", "Al", "Al", "Al", "Al", "Al", "Al", "Al", "Al", "Al", "Al", "Al", "Al", "Al", "Al", "Al", "Al", "Al", "Al", "Al", "Al", "Al", "Al", "Al", "Al", "Al", "Al", "Al", "Al", "Al", "Al", "Al", "Al", "Al", "Al", "Al"], "cell": [[11.9796, 0.0, 0.0], [0.0, 11.9796, 0.0], [0.0, 0.0, 11.9796]], "positions": [[0.001141, 0.002503, 0.005775], [0.001141, 1.96941, 1.972682], [1.968048, 0.002503, 1.972682], [1.968048, 1.96941, 0.005775], [0.001141, 0.002503, 4.014841], [0.001141, 2.002553, 5.995575], [2.001191, 0.002503, 5.995575], [1.98929, 1.990652, 3.989726], [0.001141, 0.002503, 7.976309], [0.001141, 1.96941, 10.018468], [1.968048, 0.002503, 10.018468], [1.98929, 1.990652, 8.001424], [0.001141, 4.011569, 0.005775], [0.001141, 5.992303, 2.005825], [1.98929, 3.986454, 1.993924], [2.001191, 5.992303, 0.005775], [0.001141, 3.993554, 3.996826], [0.001141, 5.992303, 5.995575], [2.000249, 3.995483, 5.995575], [2.000249, 5.992303, 3.998755], [0.001141, 3.993554, 7.994324], [0.001141, 5.992303, 9.985325], [1.98929, 3.986454, 9.997226], [2.000249, 5.992303, 7.992395], [0.001141, 7.973037, 0.005775], [0.001141, 10.015196, 1.972682], [1.98929, 7.998152, 1.993924], [1.968048, 10.015196, 0.005775], [0.001141, 7.991052, 3.996826], [0.001141, 9.982053, 5.995575], [2.000249, 7.989123, 5.995575], [1.98929, 9.993954, 3.989726], [0.001141, 7.991052, 7.994324], [0.001141, 10.015196, 10.018468], [1.98929, 7.998152, 9.997226], [1.98929, 9.993954, 8.001424], [4.010207, 0.002503, 0.005775], [3.985092, 1.990652, 1.993924], [5.990941, 0.002503, 2.005825], [5.990941, 2.002553, 0.005775], [3.992193, 0.002503, 3.996826], [3.994121, 2.001611, 5.995575], [5.990941, 0.002503, 5.995575], [5.990941, 2.001611, 3.998755], [3.992193, 0.002503, 7.994324], [3.985092, 1.990652, 9.997226], [5.990941, 0.002503, 9.985325], [5.990941, 2.001611, 7.992395], [3.992193, 3.993554, 0.005775], [3.994121, 5.992303, 2.004883], [5.990941, 3.995483, 2.004883], [5.990941, 5.992303, 0.005775], [3.989289, 3.990651, 3.993923], [3.995647, 5.992303, 5.995575], [5.990941, 3.997009, 5.995575], [5.990941, 5.992303, 4.000281], [3.989289, 3.990651, 7.997227], [3.994121, 5.992303, 9.986267], [5.990941, 3.995483, 9.986267], [5.990941, 5.992303, 7.990869], [3.992193, 7.991052, 0.005775], [3.985092, 9.993954, 1.993924], [5.990941, 7.989123, 2.004883], [5.990941, 9.982053, 0.005775], [3.989289, 7.993955, 3.993923], [3.994121, 9.982995, 5.995575], [5.990941, 7.987597, 5.995575], [5.990941, 9.982995, 3.998755], [3.989289, 7.993955, 7.997227], [3.985092, 9.993954, 9.997226], [5.990941, 7.989123, 9.986267], [5.990941, 9.982995, 7.992395], [7.971676, 0.002503, 0.005775], [7.99679, 1.990652, 1.993924], [10.013834, 0.002503, 1.972682], [10.013834, 1.96941, 0.005775], [7.98969, 0.002503, 3.996826], [7.987762, 2.001611, 5.995575], [9.980691, 0.002503, 5.995575], [9.992592, 1.990652, 3.989726], [7.98969, 0.002503, 7.994324], [7.99679, 1.990652, 9.997226], [10.013834, 0.002503, 10.018468], [9.992592, 1.990652, 8.001424], [7.98969, 3.993554, 0.005775], [7.987762, 5.992303, 2.004883], [9.992592, 3.986454, 1.993924], [9.980691, 5.992303, 0.005775], [7.992593, 3.990651, 3.993923], [7.986235, 5.992303, 5.995575], [9.981634, 3.995483, 5.995575], [9.981634, 5.992303, 3.998755], [7.992593, 3.990651, 7.997227], [7.987762, 5.992303, 9.986267], [9.992592, 3.986454, 9.997226], [9.981634, 5.992303, 7.992395], [7.98969, 7.991052, 0.005775], [7.99679, 9.993954, 1.993924], [9.992592, 7.998152, 1.993924], [10.013834, 10.015196, 0.005775], [7.992593, 7.993955, 3.993923], [7.987762, 9.982995, 5.995575], [9.981634, 7.989123, 5.995575], [9.992592, 9.993954, 3.989726], [7.992593, 7.993955, 7.997227], [7.99679, 9.993954, 9.997226], [9.992592, 7.998152, 9.997226], [9.992592, 9.993954, 8.001424]]}}, {"cell": "clean Σ5(210) tilt boundary", "dft_version": "0.2.0", "k_mesh": [6, 6, 3], "energy_eV": -47550.19484533505, "stress_GPa": [[1.1474, -0.0081, -0.0305], [-0.0081, 1.0438, -0.0202], [-0.0305, -0.0202, -0.1638]], "total_site_moment_bohr_magnetons": 0.0, "start_made_by": "relaxation in the learned potential PET-OMat", "start_angstrom": {"symbols": ["Al", "Al", "Al", "Al", "Al", "Al", "Al", "Al", "Al", "Al", "Al", "Al", "Al", "Al", "Al", "Al", "Al", "Al", "Al", "Al", "Al", "Al", "Al", "Al", "Al", "Al", "Al", "Al", "Al", "Al", "Al", "Al", "Al", "Al", "Al", "Al", "Al", "Al", "Al", "Al", "Al", "Al", "Al", "Al", "Al", "Al", "Al", "Al", "Al", "Al", "Al", "Al", "Al", "Al", "Al", "Al", "Al", "Al", "Al", "Al", "Al", "Al", "Al", "Al", "Al", "Al", "Al", "Al", "Al", "Al", "Al", "Al", "Al", "Al", "Al", "Al", "Al", "Al", "Al", "Al", "Al", "Al", "Al", "Al", "Al", "Al", "Al", "Al"], "cell": [[7.9864, 0.0, 0.0], [0.0, 8.929067, 0.0], [1.963323, -0.967316, 20.647925]], "positions": [[3.969121, 7.983656, 16.327994], [3.970422, 5.319845, 17.03033], [1.972177, 7.093885, 17.963649], [1.97211, 4.444408, 18.904418], [3.968736, 6.201106, 19.753597], [9.958331, -0.945847, 20.659217], [2.005004, 1.803582, 0.916911], [4.00163, 3.560279, 1.76609], [4.001562, 0.910802, 2.706859], [2.003317, 2.684842, 3.640178], [2.004619, 0.021032, 4.342514], [1.979569, 6.159783, 15.052795], [3.98274, 8.010216, 13.777139], [1.985715, 0.882248, 13.066823], [1.986866, 7.1207, 12.142896], [3.984285, 0.014464, 11.191094], [7.97837, 6.23461, 10.335254], [1.989455, 7.990224, 9.479414], [3.986874, 0.883988, 8.527612], [3.988024, 7.122439, 7.603685], [1.990999, -0.005528, 6.893369], [3.99417, 1.844905, 5.617713], [5.965721, 3.519122, 16.327994], [5.967022, 0.855312, 17.03033], [3.968777, 2.629352, 17.963649], [3.96871, -0.020125, 18.904418], [5.965336, 1.736572, 19.753597], [3.968531, 3.518686, 20.659217], [4.001604, 6.268115, 0.916911], [5.99823, 8.024813, 1.76609], [5.998162, 5.375336, 2.706859], [3.999917, 7.149376, 3.640178], [4.001219, 4.485565, 4.342514], [3.976169, 1.695249, 15.052795], [5.97934, 3.545683, 13.777139], [3.982315, 5.346782, 13.066823], [3.983466, 2.656167, 12.142896], [5.980885, 4.478997, 11.191094], [1.98857, 1.770077, 10.335254], [3.986055, 3.52569, 9.479414], [5.983474, 5.348521, 8.527612], [5.984624, 2.657906, 7.603685], [3.987599, 4.459005, 6.893369], [5.99077, 6.309438, 5.617713], [7.962321, 7.983656, 16.327994], [7.963622, 5.319845, 17.03033], [5.965377, 7.093885, 17.963649], [5.96531, 4.444408, 18.904418], [7.961936, 6.201106, 19.753597], [5.965131, -0.945847, 20.659217], [5.998204, 1.803582, 0.916911], [7.99483, 3.560279, 1.76609], [7.994762, 0.910802, 2.706859], [5.996517, 2.684842, 3.640178], [5.997819, 0.021032, 4.342514], [5.972769, 6.159783, 15.052795], [7.97594, 8.010216, 13.777139], [5.978915, 0.882248, 13.066823], [5.980066, 7.1207, 12.142896], [7.977485, 0.014464, 11.191094], [3.98517, 6.23461, 10.335254], [5.982655, 7.990224, 9.479414], [7.980074, 0.883988, 8.527612], [7.981224, 7.122439, 7.603685], [5.984199, -0.005528, 6.893369], [7.98737, 1.844905, 5.617713], [1.972521, 3.519122, 16.327994], [1.973822, 0.855312, 17.03033], [7.961977, 2.629352, 17.963649], [7.96191, -0.020125, 18.904418], [1.972136, 1.736572, 19.753597], [7.961731, 3.518686, 20.659217], [7.994804, 6.268115, 0.916911], [2.00503, 8.024813, 1.76609], [2.004962, 5.375336, 2.706859], [7.993117, 7.149376, 3.640178], [7.994419, 4.485565, 4.342514], [7.969369, 1.695249, 15.052795], [1.98614, 3.545683, 13.777139], [7.975515, 5.346782, 13.066823], [7.976666, 2.656167, 12.142896], [1.987685, 4.478997, 11.191094], [5.98177, 1.770077, 10.335254], [7.979255, 3.52569, 9.479414], [1.990274, 5.348521, 8.527612], [1.991424, 2.657906, 7.603685], [7.980799, 4.459005, 6.893369], [1.99757, 6.309438, 5.617713]]}, "relaxed_by_dft_angstrom": {"symbols": ["Al", "Al", "Al", "Al", "Al", "Al", "Al", "Al", "Al", "Al", "Al", "Al", "Al", "Al", "Al", "Al", "Al", "Al", "Al", "Al", "Al", "Al", "Al", "Al", "Al", "Al", "Al", "Al", "Al", "Al", "Al", "Al", "Al", "Al", "Al", "Al", "Al", "Al", "Al", "Al", "Al", "Al", "Al", "Al", "Al", "Al", "Al", "Al", "Al", "Al", "Al", "Al", "Al", "Al", "Al", "Al", "Al", "Al", "Al", "Al", "Al", "Al", "Al", "Al", "Al", "Al", "Al", "Al", "Al", "Al", "Al", "Al", "Al", "Al", "Al", "Al", "Al", "Al", "Al", "Al", "Al", "Al", "Al", "Al", "Al", "Al", "Al", "Al"], "cell": [[7.9864, 0.0, 0.0], [0.0, 8.929067, 0.0], [1.963323, -0.967316, 20.647925]], "positions": [[3.97259, 7.97898, 16.325213], [3.972203, 5.308927, 17.015453], [1.974022, 7.07277, 17.953382], [1.972997, 4.421212, 18.898987], [3.969067, 6.188509, 19.753048], [9.958331, -0.945848, 20.659217], [2.004673, 1.816178, 0.91746], [4.000743, 3.583476, 1.771521], [3.999718, 0.931918, 2.717126], [2.001537, 2.695761, 3.655055], [2.00115, 0.025707, 4.345295], [1.978063, 6.17674, 15.056726], [3.980667, 8.007582, 13.782592], [1.9841, 0.87279, 13.089037], [1.985766, 7.104908, 12.143829], [3.983712, 0.001213, 11.19996], [7.97837, 6.234611, 10.335254], [1.990027, 8.003474, 9.470548], [3.987973, 0.89978, 8.526679], [3.98964, 7.131898, 7.581471], [1.993072, -0.002894, 6.887916], [3.995676, 1.827947, 5.613782], [5.96919, 3.514447, 16.325213], [5.968803, 0.844393, 17.015453], [3.970622, 2.608236, 17.953382], [3.969597, -0.043322, 18.898987], [5.965667, 1.723976, 19.753048], [3.968531, 3.518686, 20.659217], [4.001273, 6.280712, 0.91746], [5.997343, 8.04801, 1.771521], [5.996318, 5.396451, 2.717126], [3.998137, 7.160294, 3.655055], [3.99775, 4.490241, 4.345295], [3.974663, 1.712207, 15.056726], [5.977267, 3.543048, 13.782592], [3.9807, 5.337323, 13.089037], [3.982366, 2.640374, 12.143829], [5.980312, 4.465747, 11.19996], [1.98857, 1.770077, 10.335254], [3.986627, 3.538941, 9.470548], [5.984573, 5.364313, 8.526679], [5.98624, 2.667364, 7.581471], [3.989672, 4.461639, 6.887916], [5.992276, 6.292481, 5.613782], [7.96579, 7.97898, 16.325213], [7.965403, 5.308927, 17.015453], [5.967222, 7.07277, 17.953382], [5.966197, 4.421212, 18.898987], [7.962267, 6.188509, 19.753048], [5.965131, -0.945848, 20.659217], [5.997873, 1.816178, 0.91746], [7.993943, 3.583476, 1.771521], [7.992918, 0.931918, 2.717126], [5.994737, 2.695761, 3.655055], [5.99435, 0.025707, 4.345295], [5.971263, 6.17674, 15.056726], [7.973867, 8.007582, 13.782592], [5.9773, 0.87279, 13.089037], [5.978966, 7.104908, 12.143829], [7.976912, 0.001213, 11.19996], [3.98517, 6.234611, 10.335254], [5.983227, 8.003474, 9.470548], [7.981173, 0.89978, 8.526679], [7.98284, 7.131898, 7.581471], [5.986272, -0.002894, 6.887916], [7.988876, 1.827947, 5.613782], [1.97599, 3.514447, 16.325213], [1.975603, 0.844393, 17.015453], [7.963822, 2.608236, 17.953382], [7.962797, -0.043322, 18.898987], [1.972467, 1.723976, 19.753048], [7.961731, 3.518686, 20.659217], [7.994473, 6.280712, 0.91746], [2.004143, 8.04801, 1.771521], [2.003118, 5.396451, 2.717126], [7.991337, 7.160294, 3.655055], [7.99095, 4.490241, 4.345295], [7.967863, 1.712207, 15.056726], [1.984067, 3.543048, 13.782592], [7.9739, 5.337323, 13.089037], [7.975566, 2.640374, 12.143829], [1.987112, 4.465747, 11.19996], [5.98177, 1.770077, 10.335254], [7.979827, 3.538941, 9.470548], [1.991373, 5.364313, 8.526679], [1.99304, 2.667364, 7.581471], [7.982872, 4.461639, 6.887916], [1.999076, 6.292481, 5.613782]]}}, {"cell": "Σ5(210) tilt boundary with one Mn", "site": "interstitial, 10 neighbours at 2.45–2.99 Å and the next at 3.39, +2.2 µB", "energy_from_the_grain_eV": -0.162, "dft_version": "0.2.0", "k_mesh": [6, 6, 3], "energy_eV": -51454.963049173944, "stress_GPa": [[0.8816, -0.0064, -0.0225], [-0.0064, 0.5174, 0.1058], [-0.0225, 0.1058, -0.5964]], "total_site_moment_bohr_magnetons": 2.02, "start_made_by": "relaxation in the learned potential PET-OMat", "start_angstrom": {"symbols": ["Al", "Al", "Al", "Al", "Al", "Al", "Al", "Al", "Al", "Al", "Al", "Al", "Al", "Al", "Al", "Al", "Al", "Al", "Al", "Al", "Al", "Al", "Al", "Al", "Al", "Al", "Al", "Al", "Al", "Al", "Al", "Al", "Al", "Al", "Al", "Al", "Al", "Al", "Al", "Al", "Al", "Al", "Al", "Al", "Al", "Al", "Al", "Al", "Al", "Al", "Al", "Al", "Al", "Al", "Al", "Al", "Al", "Al", "Al", "Al", "Al", "Al", "Al", "Al", "Al", "Al", "Al", "Al", "Al", "Al", "Al", "Al", "Al", "Al", "Al", "Al", "Al", "Al", "Al", "Al", "Al", "Al", "Al", "Al", "Al", "Al", "Al", "Al", "Mn"], "cell": [[7.9864, 0.0, 0.0], [0.0, 8.929067, 0.0], [1.963323, -0.967316, 20.647925]], "positions": [[3.974354, 8.011049, 16.32967], [3.968229, 5.347425, 17.026251], [1.967956, 7.112177, 17.945944], [1.969645, 4.471759, 18.897079], [3.968018, 6.239085, 19.766498], [9.954516, -0.892931, 20.62424], [2.019618, 1.88262, 0.883241], [3.997624, 3.630559, 1.776587], [3.993987, 0.94452, 2.737396], [2.009029, 2.732544, 3.594541], [1.921202, 0.107915, 4.340046], [1.979407, 6.181394, 15.059643], [3.983538, 7.971467, 13.78909], [1.986867, 0.846509, 13.109476], [1.988426, 7.071013, 12.149079], [3.985852, -0.034408, 11.228741], [7.981788, 6.174321, 10.377898], [2.016919, 7.95314, 9.493198], [3.992687, 0.836919, 8.592887], [3.993849, 7.006076, 7.450378], [2.105788, -0.04828, 6.906974], [3.994889, 1.769928, 5.605846], [5.961039, 3.556417, 16.335131], [5.964378, 0.884393, 17.018125], [3.964857, 2.65464, 17.952448], [3.969642, 0.004093, 18.888996], [5.962763, 1.780101, 19.746082], [3.974362, 3.589269, 20.665234], [3.997078, 6.340465, 0.991971], [5.986342, 8.10991, 1.782446], [5.985099, 5.462103, 2.772818], [3.993236, 7.212025, 3.870243], [3.994239, 4.499479, 4.364465], [3.974845, 1.715742, 15.05637], [5.981696, 3.518388, 13.793127], [3.984433, 5.312544, 13.076392], [3.986581, 2.601531, 12.159287], [5.98322, 4.433348, 11.212798], [1.977718, 1.720511, 10.350229], [3.990776, 3.475692, 9.503618], [5.983828, 5.293967, 8.514945], [5.961579, 2.615224, 7.635508], [3.994835, 4.341357, 6.896722], [6.232115, 6.348223, 5.637179], [7.953625, 8.01241, 16.321983], [7.96053, 5.346418, 17.019494], [5.964611, 7.112202, 17.967694], [5.9637, 4.475199, 18.918555], [7.956903, 6.238067, 19.764264], [5.961945, -0.897392, 20.668829], [5.97626, 1.882975, 0.881945], [7.990592, 3.674675, 1.733221], [7.988682, 1.013077, 2.61393], [5.981177, 2.732656, 3.593524], [6.060354, 0.109176, 4.339075], [5.966622, 6.18078, 15.063983], [7.976868, 7.987767, 13.777062], [5.978763, 0.845793, 13.106468], [5.982861, 7.07084, 12.148392], [7.98086, -0.038702, 11.17476], [3.988905, 6.185014, 10.298095], [5.962744, 7.954705, 9.493252], [7.985432, 0.805535, 8.35356], [7.984809, 7.014171, 7.73656], [5.881449, -0.049716, 6.905356], [7.988217, 1.87113, 5.577761], [1.973128, 3.552954, 16.326284], [1.971563, 0.879026, 17.001816], [7.960338, 2.655595, 17.949498], [7.956143, 0.004088, 18.886364], [1.968503, 1.782032, 19.733467], [7.949412, 3.589262, 20.663728], [7.991328, 6.341262, 0.913355], [2.006364, 8.109851, 1.784877], [2.005447, 5.46356, 2.776532], [7.984254, 7.193138, 3.606605], [7.985894, 4.444408, 4.338499], [7.964734, 1.71974, 15.057477], [1.98661, 3.520664, 13.785875], [7.975179, 5.306855, 13.114729], [7.978915, 2.60165, 12.148158], [1.991836, 4.434403, 11.209396], [5.999329, 1.72085, 10.351342], [7.983586, 3.477328, 9.487346], [2.000784, 5.294319, 8.510864], [2.025552, 2.616717, 7.634529], [7.985485, 4.333129, 6.898407], [1.752249, 6.348523, 5.637825], [7.986377, 8.338119, 5.765742]]}, "relaxed_by_dft_angstrom": {"symbols": ["Al", "Al", "Al", "Al", "Al", "Al", "Al", "Al", "Al", "Al", "Al", "Al", "Al", "Al", "Al", "Al", "Al", "Al", "Al", "Al", "Al", "Al", "Al", "Al", "Al", "Al", "Al", "Al", "Al", "Al", "Al", "Al", "Al", "Al", "Al", "Al", "Al", "Al", "Al", "Al", "Al", "Al", "Al", "Al", "Al", "Al", "Al", "Al", "Al", "Al", "Al", "Al", "Al", "Al", "Al", "Al", "Al", "Al", "Al", "Al", "Al", "Al", "Al", "Al", "Al", "Al", "Al", "Al", "Al", "Al", "Al", "Al", "Al", "Al", "Al", "Al", "Al", "Al", "Al", "Al", "Al", "Al", "Al", "Al", "Al", "Al", "Al", "Al", "Mn"], "cell": [[7.9864, 0.0, 0.0], [0.0, 8.929067, 0.0], [1.963323, -0.967316, 20.647925]], "positions": [[3.971904, 8.003852, 16.330483], [3.967845, 5.342857, 17.020948], [1.969565, 7.116178, 17.950633], [1.970819, 4.469669, 18.883894], [3.968733, 6.236782, 19.750062], [9.954821, -0.896458, 20.640318], [2.001974, 1.867701, 0.891189], [3.997653, 3.625685, 1.760357], [3.996638, 0.971191, 2.688726], [2.017423, 2.74847, 3.600447], [2.007482, 0.101748, 4.332615], [1.981241, 6.170943, 15.06367], [3.980155, 7.969812, 13.793152], [1.986134, 0.840098, 13.109573], [1.987175, 7.068446, 12.163111], [3.984855, -0.032901, 11.232797], [7.979732, 6.174834, 10.403427], [2.011592, 7.952727, 9.510563], [3.988638, 0.856471, 8.619205], [3.989711, 7.020663, 7.56311], [2.13648, -0.036945, 6.913607], [3.991883, 1.81284, 5.611688], [5.962422, 3.546763, 16.337787], [5.964553, 0.874736, 17.01711], [3.964415, 2.65123, 17.950851], [3.968143, 0.003906, 18.889608], [5.963185, 1.771103, 19.738271], [3.967707, 3.570136, 20.6469], [3.998045, 6.328743, 0.937381], [5.988527, 8.099659, 1.754147], [5.989213, 5.439793, 2.72359], [3.993548, 7.203966, 3.737158], [3.997269, 4.537654, 4.359676], [3.97456, 1.697788, 15.062807], [5.982224, 3.511853, 13.801909], [3.983396, 5.309664, 13.088878], [3.984779, 2.598408, 12.174549], [5.986899, 4.423, 11.224658], [1.971166, 1.71738, 10.358643], [3.987631, 3.479266, 9.518176], [5.979434, 5.288359, 8.543036], [5.962198, 2.620181, 7.641144], [3.988642, 4.377654, 6.899526], [6.173891, 6.361615, 5.622318], [7.960157, 8.013697, 16.32449], [7.965974, 5.345145, 17.013314], [5.966652, 7.10984, 17.9545], [5.963392, 4.471001, 18.907233], [7.957392, 6.237006, 19.746528], [5.96297, -0.899439, 20.655365], [5.995138, 1.866484, 0.891541], [7.99246, 3.636231, 1.743269], [7.990866, 0.977307, 2.699114], [5.975991, 2.748266, 3.598787], [5.982621, 0.101816, 4.329312], [5.97068, 6.179081, 15.068323], [7.978115, 7.977741, 13.784432], [5.9787, 0.839428, 13.110736], [5.981262, 7.07027, 12.161369], [7.980108, -0.038366, 11.193904], [3.987345, 6.182114, 10.346492], [5.964465, 7.952662, 9.508868], [7.981754, 0.800718, 8.398867], [7.981786, 7.011731, 7.757328], [5.843196, -0.038129, 6.910572], [7.990657, 1.955898, 5.564606], [1.976883, 3.546778, 16.323309], [1.975354, 0.88032, 17.007596], [7.964884, 2.651785, 17.943664], [7.959082, 0.006358, 18.888478], [1.969013, 1.776012, 19.7355], [7.957164, 3.57037, 20.646846], [7.992347, 6.318159, 0.876687], [2.00738, 8.099328, 1.756763], [2.005682, 5.439701, 2.725324], [7.989607, 7.179325, 3.539485], [7.989874, 4.4964, 4.334437], [7.96983, 1.712012, 15.058654], [1.982737, 3.513008, 13.791242], [7.974568, 5.304134, 13.125318], [7.976709, 2.601707, 12.161762], [1.984206, 4.424677, 11.222802], [6.001771, 1.71676, 10.358437], [7.981227, 3.469129, 9.490996], [1.996991, 5.289578, 8.543316], [2.01616, 2.620787, 7.640406], [7.98223, 4.376796, 6.89923], [1.812768, 6.363113, 5.62361], [7.98532, 8.384222, 5.724806]]}}, {"cell": "Σ5(210) tilt boundary with one Mn", "site": "in place of one Al, 0.6 Å from site 1, with like sites only 2.54 Å apart, 9 neighbours at 2.46–2.60 Å and the next at 3.58, +2.4 µB", "energy_from_the_grain_eV": 0.195, "dft_version": "0.2.0", "k_mesh": [6, 6, 3], "energy_eV": -50914.17094805153, "stress_GPa": [[1.2981, -0.0041, -0.0331], [-0.0041, 1.4222, 0.6496], [-0.0331, 0.6496, 0.702]], "total_site_moment_bohr_magnetons": 2.17, "start_made_by": "relaxation in the learned potential PET-OMat", "start_angstrom": {"symbols": ["Al", "Al", "Al", "Al", "Al", "Al", "Al", "Al", "Al", "Al", "Al", "Al", "Al", "Al", "Al", "Al", "Al", "Al", "Al", "Al", "Al", "Al", "Al", "Al", "Al", "Al", "Al", "Al", "Al", "Al", "Al", "Al", "Al", "Al", "Al", "Al", "Al", "Al", "Al", "Al", "Al", "Al", "Al", "Al", "Al", "Al", "Al", "Al", "Al", "Al", "Al", "Al", "Al", "Al", "Mn", "Al", "Al", "Al", "Al", "Al", "Al", "Al", "Al", "Al", "Al", "Al", "Al", "Al", "Al", "Al", "Al", "Al", "Al", "Al", "Al", "Al", "Al", "Al", "Al", "Al", "Al", "Al", "Al", "Al", "Al", "Al", "Al", "Al"], "cell": [[7.9864, 0.0, 0.0], [0.0, 8.929067, 0.0], [1.963323, -0.967316, 20.647925]], "positions": [[3.969939, 8.051908, 16.32375], [3.969538, 5.38879, 17.022515], [1.971721, 7.186336, 17.985012], [1.972466, 4.549393, 18.921371], [3.96735, 6.318652, 19.767915], [9.914305, -0.782577, 20.738499], [2.001163, 1.973771, 1.011512], [3.983441, 3.773568, 1.819396], [4.021674, 1.111971, 2.823667], [1.996271, 2.759764, 3.865373], [1.998041, -0.052256, 4.2709], [1.974188, 6.173066, 15.036276], [3.988055, 7.924077, 13.762931], [1.987147, 0.778482, 13.039662], [1.990092, 6.990848, 12.104513], [3.990003, -0.13871, 11.137926], [7.979972, 6.093247, 10.263524], [1.99478, 7.836712, 9.388574], [4.04072, 0.689624, 8.418366], [4.012207, 6.91395, 7.465392], [1.997713, -0.180615, 6.82169], [4.087501, 1.55117, 5.561178], [5.972131, 3.591722, 16.325441], [5.967317, 0.929438, 17.02908], [3.967509, 2.707786, 17.971206], [3.968982, 0.06528, 18.948548], [5.955169, 1.857189, 19.782012], [3.965955, 3.651508, 20.677199], [4.041067, 6.47042, 0.983999], [5.991958, 8.253305, 2.053532], [5.99134, 5.599641, 2.774591], [4.437696, 7.573812, 4.405637], [3.919783, 4.771322, 4.309144], [3.973127, 1.701559, 15.034883], [5.97974, 3.455242, 13.771716], [3.988658, 5.252683, 13.052509], [3.982007, 2.526579, 12.10726], [5.983772, 4.337677, 11.184396], [1.992455, 1.597661, 10.257729], [3.980183, 3.367763, 9.43372], [5.988147, 5.136553, 8.511175], [5.988906, 2.439746, 7.551616], [3.962506, 4.128503, 6.80434], [5.990557, 5.706046, 5.814697], [7.963542, 8.050049, 16.317214], [7.964733, 5.399211, 17.049964], [5.965463, 7.185141, 17.983069], [5.964231, 4.550096, 18.923781], [7.960528, 6.345875, 19.803612], [6.004772, -0.78169, 20.737091], [5.995903, 2.001528, 0.972334], [8.005789, 3.773833, 1.821322], [7.961263, 1.109392, 2.825144], [5.989196, 2.969733, 3.780429], [5.988632, 0.582016, 4.219236], [5.9764, 6.17081, 15.034211], [7.970041, 7.92424, 13.757179], [5.979029, 0.781208, 13.043627], [5.98123, 7.00609, 12.068627], [7.978567, -0.138956, 11.13613], [3.9918, 6.093113, 10.263927], [5.987754, 7.846029, 9.317563], [7.936324, 0.688689, 8.418024], [7.968304, 6.91375, 7.464827], [5.989989, -0.302051, 6.50253], [7.893494, 1.553907, 5.562484], [1.967607, 3.590225, 16.317218], [1.974629, 0.928659, 17.029176], [7.963209, 2.718722, 17.98153], [7.961747, 0.084809, 18.910933], [1.980059, 1.856607, 19.782275], [7.96014, 3.674948, 20.683019], [7.947535, 6.471183, 0.984838], [2.002314, 8.219434, 1.749836], [1.998014, 5.657528, 2.696858], [7.543396, 7.575603, 4.410457], [8.057011, 4.773769, 4.311874], [7.971398, 1.699332, 15.030207], [1.986209, 3.464847, 13.759437], [7.971188, 5.25254, 13.048972], [7.982254, 2.525786, 12.1074], [1.991437, 4.341029, 11.150138], [5.985346, 1.61061, 10.289412], [7.9946, 3.367682, 9.434597], [1.995909, 5.181128, 8.432483], [1.995554, 2.432948, 7.493847], [8.016976, 4.128986, 6.806577], [1.999696, 6.264271, 5.55952]]}, "relaxed_by_dft_angstrom": {"symbols": ["Al", "Al", "Al", "Al", "Al", "Al", "Al", "Al", "Al", "Al", "Al", "Al", "Al", "Al", "Al", "Al", "Al", "Al", "Al", "Al", "Al", "Al", "Al", "Al", "Al", "Al", "Al", "Al", "Al", "Al", "Al", "Al", "Al", "Al", "Al", "Al", "Al", "Al", "Al", "Al", "Al", "Al", "Al", "Al", "Al", "Al", "Al", "Al", "Al", "Al", "Al", "Al", "Al", "Al", "Mn", "Al", "Al", "Al", "Al", "Al", "Al", "Al", "Al", "Al", "Al", "Al", "Al", "Al", "Al", "Al", "Al", "Al", "Al", "Al", "Al", "Al", "Al", "Al", "Al", "Al", "Al", "Al", "Al", "Al", "Al", "Al", "Al", "Al"], "cell": [[7.9864, 0.0, 0.0], [0.0, 8.929067, 0.0], [1.963323, -0.967316, 20.647925]], "positions": [[3.972093, 8.077367, 16.310798], [3.970757, 5.418571, 17.032419], [1.974553, 7.212211, 17.97684], [1.968454, 4.572249, 18.916217], [3.967906, 6.343157, 19.772123], [9.930069, -0.779596, 20.712879], [2.003406, 1.980665, 0.955922], [3.984592, 3.768007, 1.802606], [4.011672, 1.106856, 2.758515], [1.999315, 2.809457, 3.739892], [1.999439, 0.04612, 4.276741], [1.976326, 6.174595, 15.039433], [3.986994, 7.885668, 13.755994], [1.98568, 0.74593, 13.05761], [1.987219, 6.965244, 12.107915], [3.990453, -0.164279, 11.146799], [7.977138, 6.06518, 10.289541], [1.990792, 7.824756, 9.410542], [4.030004, 0.673457, 8.45056], [3.997032, 6.903425, 7.509247], [1.993598, -0.178033, 6.826636], [4.027035, 1.610263, 5.584073], [5.970307, 3.621646, 16.315818], [5.964337, 0.955309, 17.026881], [3.969177, 2.737029, 17.963536], [3.96954, 0.090302, 18.92502], [5.961613, 1.87628, 19.771203], [3.966634, 3.666344, 20.667858], [4.030886, 6.460763, 0.971651], [5.995535, 8.237678, 1.97623], [5.994231, 5.618601, 2.775643], [4.379901, 7.546945, 4.365729], [3.929235, 4.76485, 4.315364], [3.972519, 1.701082, 15.034513], [5.977331, 3.421992, 13.769691], [3.987498, 5.22143, 13.061063], [3.980267, 2.493283, 12.119375], [5.982158, 4.305121, 11.191077], [1.989851, 1.582558, 10.292643], [3.987236, 3.344635, 9.4487], [5.985822, 5.110535, 8.518004], [5.986989, 2.414325, 7.53813], [3.957832, 4.147356, 6.822116], [5.989219, 5.770876, 5.822216], [7.963697, 8.079371, 16.311996], [7.965424, 5.428844, 17.044527], [5.965168, 7.209772, 17.977044], [5.969056, 4.572786, 18.918801], [7.960954, 6.358573, 19.795141], [5.991596, -0.779716, 20.712915], [5.996748, 1.997516, 0.955284], [8.008001, 3.768295, 1.80306], [7.975938, 1.106468, 2.759749], [5.994589, 2.988076, 3.725986], [5.992287, 0.577797, 4.240819], [5.976604, 6.173107, 15.035926], [7.97076, 7.891231, 13.756103], [5.979431, 0.752154, 13.045359], [5.98134, 6.972749, 12.092477], [7.974975, -0.163406, 11.147893], [3.990305, 6.063373, 10.287784], [5.985677, 7.813934, 9.351326], [7.942076, 0.673649, 8.452167], [7.977145, 6.902854, 7.506761], [5.986639, -0.319545, 6.564962], [7.952997, 1.609012, 5.587147], [1.971917, 3.622663, 16.309645], [1.978494, 0.953793, 17.025689], [7.963844, 2.748174, 17.965618], [7.96135, 0.105382, 18.905386], [1.974516, 1.875303, 19.769295], [7.961186, 3.679817, 20.680416], [7.961003, 6.460863, 0.971545], [2.002652, 8.211436, 1.763154], [2.002154, 5.65442, 2.698455], [7.603348, 7.548288, 4.373289], [8.056702, 4.769053, 4.313897], [7.973949, 1.697721, 15.028145], [1.98715, 3.42826, 13.757688], [7.971294, 5.22235, 13.063848], [7.981141, 2.497283, 12.119202], [1.9894, 4.312007, 11.160096], [5.984472, 1.586724, 10.301092], [7.981784, 3.345214, 9.448181], [1.992025, 5.171325, 8.460708], [1.992694, 2.435682, 7.578549], [8.01634, 4.146201, 6.820178], [1.999, 6.276204, 5.594239]]}}, {"cell": "Σ5(210) tilt boundary with one Mn", "site": "in place of one Al, 0.6 Å from site 1, with like sites only 2.54 Å apart, 9 neighbours at 2.46–2.60 Å and the next at 3.54, +2.4 µB", "energy_from_the_grain_eV": 0.221, "dft_version": "0.2.0", "k_mesh": [6, 6, 3], "energy_eV": -50914.13781422614, "stress_GPa": [[1.1413, -0.0114, -0.0314], [-0.0114, 1.4236, -0.7733], [-0.0314, -0.7733, 0.7783]], "total_site_moment_bohr_magnetons": 2.18, "start_made_by": "relaxation in the learned potential PET-OMat", "start_angstrom": {"symbols": ["Al", "Al", "Al", "Al", "Al", "Al", "Al", "Al", "Al", "Al", "Al", "Al", "Mn", "Al", "Al", "Al", "Al", "Al", "Al", "Al", "Al", "Al", "Al", "Al", "Al", "Al", "Al", "Al", "Al", "Al", "Al", "Al", "Al", "Al", "Al", "Al", "Al", "Al", "Al", "Al", "Al", "Al", "Al", "Al", "Al", "Al", "Al", "Al", "Al", "Al", "Al", "Al", "Al", "Al", "Al", "Al", "Al", "Al", "Al", "Al", "Al", "Al", "Al", "Al", "Al", "Al", "Al", "Al", "Al", "Al", "Al", "Al", "Al", "Al", "Al", "Al", "Al", "Al", "Al", "Al", "Al", "Al", "Al", "Al", "Al", "Al", "Al", "Al"], "cell": [[7.9864, 0.0, 0.0], [0.0, 8.929067, 0.0], [1.963323, -0.967316, 20.647925]], "positions": [[3.983628, 8.286934, 15.931694], [3.974877, 5.549483, 16.989416], [2.026833, 7.290784, 17.836066], [1.968032, 4.597316, 18.869385], [3.972911, 6.356035, 19.712394], [9.965697, -0.810569, 20.597065], [2.008141, 1.91907, 0.845818], [4.003429, 3.66706, 1.749634], [3.999636, 0.995479, 2.692857], [2.002352, 2.738049, 3.624124], [1.995231, 0.069814, 4.351678], [2.078792, 6.436137, 14.991519], [3.978425, 7.431142, 13.637803], [2.423538, 0.438095, 13.85148], [2.00434, 6.924571, 12.238934], [3.980831, -0.209484, 11.487399], [7.975081, 6.068265, 10.426988], [2.033082, 7.838251, 9.540463], [3.983773, 0.729961, 8.591336], [3.98799, 6.992597, 7.585595], [1.999576, -0.12601, 6.912186], [3.993729, 1.772048, 5.624239], [6.000859, 3.850995, 16.262892], [5.95755, 1.067008, 16.895314], [3.972601, 2.840306, 17.940894], [3.973566, 0.121207, 18.740995], [5.967826, 1.868684, 19.687376], [3.972767, 3.649454, 20.649131], [4.007409, 6.395443, 0.889677], [5.998141, 8.144506, 1.74014], [5.995388, 5.462754, 2.692998], [3.99844, 7.205529, 3.646739], [3.998633, 4.522768, 4.354247], [3.974506, 2.29626, 15.254936], [6.045212, 3.269769, 13.757394], [3.971166, 5.050456, 13.192786], [3.982969, 2.427572, 12.209713], [5.994391, 4.264415, 11.249685], [2.024504, 1.577268, 10.421597], [3.983545, 3.372098, 9.498721], [5.99002, 5.223146, 8.559032], [5.987841, 2.534108, 7.606647], [3.986273, 4.328552, 6.909657], [5.997071, 6.259419, 5.606505], [7.970298, 8.154909, 16.252732], [7.96704, 5.545861, 16.942845], [5.922942, 7.289092, 17.839781], [5.979574, 4.597295, 18.873604], [7.966542, 6.365173, 19.683751], [5.964625, -0.809587, 20.598644], [5.999586, 1.927048, 0.874422], [7.996127, 3.669311, 1.743228], [7.994294, 0.997308, 2.683584], [5.994302, 2.739332, 3.633571], [5.996891, 0.066754, 4.350106], [5.871475, 6.420698, 14.989539], [7.969762, 8.061586, 13.700747], [5.530774, 0.441887, 13.844809], [5.953157, 6.919388, 12.238709], [7.973761, -0.170284, 11.174798], [3.982038, 6.039525, 10.404498], [5.934243, 7.837595, 9.539781], [7.978843, 0.768616, 8.533018], [7.979708, 7.018741, 7.638888], [5.973504, -0.126002, 6.912169], [7.987077, 1.804767, 5.595292], [1.951082, 3.857446, 16.251461], [1.996951, 1.06775, 16.886918], [7.971407, 2.791381, 17.862612], [7.968211, 0.124509, 18.81764], [1.978692, 1.867783, 19.685708], [7.964789, 3.643705, 20.612319], [7.993633, 6.394949, 0.88499], [2.007854, 8.142735, 1.747035], [2.005715, 5.466465, 2.706025], [7.990734, 7.206477, 3.632817], [7.987879, 4.525895, 4.343613], [7.964473, 1.732616, 14.994422], [1.905837, 3.252475, 13.749954], [7.975908, 5.25949, 13.273796], [7.965704, 2.377199, 12.128643], [1.967317, 4.265549, 11.249954], [5.938545, 1.575869, 10.414588], [7.978237, 3.399144, 9.484532], [1.980811, 5.224571, 8.560263], [1.987598, 2.533876, 7.608193], [7.980942, 4.362059, 6.897509], [1.990989, 6.257583, 5.610766]]}, "relaxed_by_dft_angstrom": {"symbols": ["Al", "Al", "Al", "Al", "Al", "Al", "Al", "Al", "Al", "Al", "Al", "Al", "Mn", "Al", "Al", "Al", "Al", "Al", "Al", "Al", "Al", "Al", "Al", "Al", "Al", "Al", "Al", "Al", "Al", "Al", "Al", "Al", "Al", "Al", "Al", "Al", "Al", "Al", "Al", "Al", "Al", "Al", "Al", "Al", "Al", "Al", "Al", "Al", "Al", "Al", "Al", "Al", "Al", "Al", "Al", "Al", "Al", "Al", "Al", "Al", "Al", "Al", "Al", "Al", "Al", "Al", "Al", "Al", "Al", "Al", "Al", "Al", "Al", "Al", "Al", "Al", "Al", "Al", "Al", "Al", "Al", "Al", "Al", "Al", "Al", "Al", "Al", "Al"], "cell": [[7.9864, 0.0, 0.0], [0.0, 8.929067, 0.0], [1.963323, -0.967316, 20.647925]], "positions": [[3.97414, 8.280576, 15.999426], [3.973662, 5.555593, 16.972586], [2.016458, 7.295581, 17.873531], [1.970645, 4.616373, 18.877671], [3.971116, 6.370909, 19.71954], [9.963381, -0.789018, 20.608906], [2.007608, 1.946049, 0.86939], [4.004048, 3.700806, 1.753033], [4.000236, 1.036944, 2.690855], [2.002226, 2.777997, 3.634097], [2.003344, 0.106253, 4.342355], [2.018549, 6.369181, 15.008872], [3.977979, 7.423772, 13.654941], [2.366655, 0.451743, 13.828083], [1.989953, 6.913426, 12.18384], [3.981535, -0.20882, 11.408614], [7.975335, 6.052772, 10.367943], [2.022495, 7.823948, 9.519537], [3.985013, 0.713579, 8.568155], [3.986295, 6.965798, 7.598396], [1.997421, -0.149149, 6.89938], [3.993806, 1.771598, 5.618221], [6.00433, 3.825624, 16.263707], [5.96014, 1.067952, 16.937115], [3.971411, 2.861636, 17.949226], [3.971209, 0.149311, 18.779407], [5.965422, 1.894854, 19.703446], [3.971168, 3.676527, 20.651658], [4.008489, 6.42083, 0.895211], [5.997797, 8.176144, 1.749729], [5.999043, 5.501731, 2.693385], [4.00369, 7.246237, 3.64595], [4.000972, 4.568175, 4.341706], [3.975352, 2.222232, 15.261594], [6.040959, 3.241224, 13.749524], [3.979193, 5.019194, 13.13795], [3.980523, 2.393629, 12.201158], [6.000265, 4.258522, 11.231579], [2.014241, 1.5767, 10.389361], [3.984687, 3.361713, 9.499268], [5.979151, 5.191642, 8.542914], [5.984322, 2.503067, 7.614851], [3.983661, 4.296231, 6.891659], [5.99469, 6.265749, 5.614352], [7.967125, 8.148127, 16.258628], [7.965462, 5.537515, 17.008348], [5.927801, 7.298228, 17.875234], [5.971384, 4.616918, 18.87507], [7.963228, 6.376263, 19.711503], [5.963129, -0.788151, 20.608255], [5.998731, 1.953274, 0.879084], [7.995204, 3.70135, 1.748918], [7.997606, 1.033294, 2.685879], [5.999696, 2.784214, 3.63697], [5.998524, 0.11245, 4.342602], [5.934771, 6.369346, 15.009808], [7.9716, 7.972054, 13.705028], [5.588921, 0.45083, 13.831526], [5.969816, 6.913134, 12.185236], [7.975532, -0.179378, 11.181546], [3.982655, 6.031342, 10.397233], [5.944258, 7.824491, 9.520938], [7.977807, 0.725962, 8.535017], [7.98023, 6.98399, 7.634206], [5.974229, -0.15176, 6.900414], [7.989856, 1.79913, 5.607927], [1.941507, 3.824377, 16.263728], [1.987431, 1.06592, 16.937013], [7.966351, 2.798361, 17.8897], [7.965809, 0.133464, 18.835036], [1.976469, 1.894445, 19.706792], [7.962503, 3.671077, 20.621828], [7.990806, 6.421208, 0.897312], [2.007805, 8.169963, 1.747991], [2.006086, 5.504039, 2.70286], [7.991082, 7.249016, 3.646771], [7.99414, 4.572679, 4.338704], [7.970506, 1.722085, 15.038117], [1.916534, 3.242324, 13.749386], [7.973008, 5.202362, 13.161916], [7.973555, 2.361012, 12.12699], [1.963639, 4.258897, 11.230482], [5.951416, 1.576687, 10.388066], [7.97649, 3.365893, 9.47598], [1.989722, 5.190853, 8.545497], [1.988856, 2.501799, 7.620257], [7.980545, 4.326622, 6.887206], [1.996032, 6.264747, 5.614297]]}}, {"cell": "clean Σ9(221) tilt boundary", "dft_version": "0.2.0", "k_mesh": [6, 6, 2], "energy_eV": -51873.95274300951, "stress_GPa": [[0.6653, -0.0, -0.0], [-0.0, 0.4298, -0.0756], [-0.0, -0.0756, -0.1205]], "total_site_moment_bohr_magnetons": 0.0, "start_made_by": "relaxation in the learned potential PET-OMat", "start_angstrom": {"symbols": ["Al", "Al", "Al", "Al", "Al", "Al", "Al", "Al", "Al", "Al", "Al", "Al", "Al", "Al", "Al", "Al", "Al", "Al", "Al", "Al", "Al", "Al", "Al", "Al", "Al", "Al", "Al", "Al", "Al", "Al", "Al", "Al", "Al", "Al", "Al", "Al", "Al", "Al", "Al", "Al", "Al", "Al", "Al", "Al", "Al", "Al", "Al", "Al", "Al", "Al", "Al", "Al", "Al", "Al", "Al", "Al", "Al", "Al", "Al", "Al", "Al", "Al", "Al", "Al", "Al", "Al", "Al", "Al", "Al", "Al", "Al", "Al", "Al", "Al", "Al", "Al", "Al", "Al", "Al", "Al", "Al", "Al", "Al", "Al", "Al", "Al", "Al", "Al", "Al", "Al", "Al", "Al", "Al", "Al", "Al", "Al"], "cell": [[8.470856, 0.0, 0.0], [0.0, 8.470856, 0.0], [-0.0, -1.976533, 22.169873]], "positions": [[0.696981, 6.234235, 17.330133], [2.10879, 0.186205, 16.924385], [0.696981, 1.96728, 18.621892], [2.10879, 4.391044, 18.980704], [0.696981, -1.683618, 19.920353], [2.10879, 0.587889, 20.543976], [0.696981, 2.988031, 21.191383], [2.10879, 5.304702, 21.759375], [0.696981, 1.185464, 0.437215], [2.10879, 3.502134, 1.005208], [0.696981, 5.902277, 1.652615], [2.10879, 8.173784, 2.276238], [0.696981, 2.099122, 3.215887], [2.10879, 4.522885, 3.574698], [0.696981, 6.30396, 5.272205], [2.10879, 0.255931, 4.866457], [0.696981, 2.575184, 16.034259], [2.10879, 4.859469, 15.412936], [0.696981, -1.197228, 14.764753], [2.10879, 1.113983, 14.130154], [0.696981, 3.473735, 13.374828], [2.10879, 5.840253, 12.779496], [0.696981, -0.286709, 12.099228], [2.10879, 2.048191, 11.437266], [0.696981, 4.441974, 10.759324], [2.10879, 6.776875, 10.097363], [0.696981, 0.649913, 9.417095], [2.10879, 3.016431, 8.821762], [0.696981, 5.376183, 8.066436], [2.10879, 7.687393, 7.431838], [0.696981, 1.630697, 6.783655], [2.10879, 3.914982, 6.162332], [3.5206, 6.234235, 17.330133], [4.932409, 0.186205, 16.924385], [3.5206, 1.96728, 18.621892], [4.932409, 4.391044, 18.980704], [3.5206, -1.683618, 19.920353], [4.932409, 0.587889, 20.543976], [3.5206, 2.988031, 21.191383], [4.932409, 5.304702, 21.759375], [3.5206, 1.185464, 0.437215], [4.932409, 3.502134, 1.005208], [3.5206, 5.902277, 1.652615], [4.932409, 8.173784, 2.276238], [3.5206, 2.099122, 3.215887], [4.932409, 4.522885, 3.574698], [3.5206, 6.30396, 5.272205], [4.932409, 0.255931, 4.866457], [3.5206, 2.575184, 16.034259], [4.932409, 4.859469, 15.412936], [3.5206, -1.197228, 14.764753], [4.932409, 1.113983, 14.130154], [3.5206, 3.473735, 13.374828], [4.932409, 5.840253, 12.779496], [3.5206, -0.286709, 12.099228], [4.932409, 2.048191, 11.437266], [3.5206, 4.441974, 10.759324], [4.932409, 6.776875, 10.097363], [3.5206, 0.649913, 9.417095], [4.932409, 3.016431, 8.821762], [3.5206, 5.376183, 8.066436], [4.932409, 7.687393, 7.431838], [3.5206, 1.630697, 6.783655], [4.932409, 3.914982, 6.162332], [6.344218, 6.234235, 17.330133], [7.756028, 0.186205, 16.924385], [6.344218, 1.96728, 18.621892], [7.756028, 4.391044, 18.980704], [6.344218, -1.683618, 19.920353], [7.756028, 0.587889, 20.543976], [6.344218, 2.988031, 21.191383], [7.756028, 5.304702, 21.759375], [6.344218, 1.185464, 0.437215], [7.756028, 3.502134, 1.005208], [6.344218, 5.902277, 1.652615], [7.756028, 8.173784, 2.276238], [6.344218, 2.099122, 3.215887], [7.756028, 4.522885, 3.574698], [6.344218, 6.30396, 5.272205], [7.756028, 0.255931, 4.866457], [6.344218, 2.575184, 16.034259], [7.756028, 4.859469, 15.412936], [6.344218, -1.197228, 14.764753], [7.756028, 1.113983, 14.130154], [6.344218, 3.473735, 13.374828], [7.756028, 5.840253, 12.779496], [6.344218, -0.286709, 12.099228], [7.756028, 2.048191, 11.437266], [6.344218, 4.441974, 10.759324], [7.756028, 6.776875, 10.097363], [6.344218, 0.649913, 9.417095], [7.756028, 3.016431, 8.821762], [6.344218, 5.376183, 8.066436], [7.756028, 7.687393, 7.431838], [6.344218, 1.630697, 6.783655], [7.756028, 3.914982, 6.162332]]}, "relaxed_by_dft_angstrom": {"symbols": ["Al", "Al", "Al", "Al", "Al", "Al", "Al", "Al", "Al", "Al", "Al", "Al", "Al", "Al", "Al", "Al", "Al", "Al", "Al", "Al", "Al", "Al", "Al", "Al", "Al", "Al", "Al", "Al", "Al", "Al", "Al", "Al", "Al", "Al", "Al", "Al", "Al", "Al", "Al", "Al", "Al", "Al", "Al", "Al", "Al", "Al", "Al", "Al", "Al", "Al", "Al", "Al", "Al", "Al", "Al", "Al", "Al", "Al", "Al", "Al", "Al", "Al", "Al", "Al", "Al", "Al", "Al", "Al", "Al", "Al", "Al", "Al", "Al", "Al", "Al", "Al", "Al", "Al", "Al", "Al", "Al", "Al", "Al", "Al", "Al", "Al", "Al", "Al", "Al", "Al", "Al", "Al", "Al", "Al", "Al", "Al"], "cell": [[8.470856, 0.0, 0.0], [0.0, 8.470856, 0.0], [0.0, -1.976533, 22.169873]], "positions": [[0.696981, 6.229001, 17.336479], [2.10879, 0.177222, 16.872557], [0.696981, 1.940327, 18.605692], [2.10879, 4.371226, 19.00581], [0.696981, -1.684727, 19.921226], [2.10879, 0.599334, 20.554629], [0.696981, 2.985345, 21.175423], [2.10879, 5.308832, 21.767718], [0.696981, 1.181334, 0.428872], [2.10879, 3.50482, 1.021167], [0.696981, 5.890831, 1.641961], [2.10879, 8.174893, 2.275364], [0.696981, 2.118939, 3.190781], [2.10879, 4.549839, 3.590899], [0.696981, 6.312944, 5.324033], [2.10879, 0.261165, 4.860111], [0.696981, 2.576846, 16.02574], [2.10879, 4.871409, 15.406802], [0.696981, -1.206397, 14.759712], [2.10879, 1.113511, 14.11714], [0.696981, 3.477314, 13.383515], [2.10879, 5.834682, 12.773413], [0.696981, -0.284554, 12.097152], [2.10879, 2.055143, 11.438552], [0.696981, 4.435023, 10.758039], [2.10879, 6.774719, 10.099438], [0.696981, 0.655483, 9.423177], [2.10879, 3.012851, 8.813076], [0.696981, 5.376655, 8.079451], [2.10879, 7.696562, 7.436878], [0.696981, 1.618757, 6.789789], [2.10879, 3.913319, 6.170851], [3.5206, 6.229001, 17.336479], [4.932409, 0.177222, 16.872557], [3.5206, 1.940327, 18.605692], [4.932409, 4.371226, 19.00581], [3.5206, -1.684727, 19.921226], [4.932409, 0.599334, 20.554629], [3.5206, 2.985345, 21.175423], [4.932409, 5.308832, 21.767718], [3.5206, 1.181334, 0.428872], [4.932409, 3.50482, 1.021167], [3.5206, 5.890831, 1.641961], [4.932409, 8.174893, 2.275364], [3.5206, 2.118939, 3.190781], [4.932409, 4.549839, 3.590899], [3.5206, 6.312944, 5.324033], [4.932409, 0.261165, 4.860111], [3.5206, 2.576846, 16.02574], [4.932409, 4.871409, 15.406802], [3.5206, -1.206397, 14.759712], [4.932409, 1.113511, 14.11714], [3.5206, 3.477314, 13.383515], [4.932409, 5.834682, 12.773413], [3.5206, -0.284554, 12.097152], [4.932409, 2.055143, 11.438552], [3.5206, 4.435023, 10.758039], [4.932409, 6.774719, 10.099438], [3.5206, 0.655483, 9.423177], [4.932409, 3.012851, 8.813076], [3.5206, 5.376655, 8.079451], [4.932409, 7.696562, 7.436878], [3.5206, 1.618757, 6.789789], [4.932409, 3.913319, 6.170851], [6.344218, 6.229001, 17.336479], [7.756028, 0.177222, 16.872557], [6.344218, 1.940327, 18.605692], [7.756028, 4.371226, 19.00581], [6.344218, -1.684727, 19.921226], [7.756028, 0.599334, 20.554629], [6.344218, 2.985345, 21.175423], [7.756028, 5.308832, 21.767718], [6.344218, 1.181334, 0.428872], [7.756028, 3.50482, 1.021167], [6.344218, 5.890831, 1.641961], [7.756028, 8.174893, 2.275364], [6.344218, 2.118939, 3.190781], [7.756028, 4.549839, 3.590899], [6.344218, 6.312944, 5.324033], [7.756028, 0.261165, 4.860111], [6.344218, 2.576846, 16.02574], [7.756028, 4.871409, 15.406802], [6.344218, -1.206397, 14.759712], [7.756028, 1.113511, 14.11714], [6.344218, 3.477314, 13.383515], [7.756028, 5.834682, 12.773413], [6.344218, -0.284554, 12.097152], [7.756028, 2.055143, 11.438552], [6.344218, 4.435023, 10.758039], [7.756028, 6.774719, 10.099438], [6.344218, 0.655483, 9.423177], [7.756028, 3.012851, 8.813076], [6.344218, 5.376655, 8.079451], [7.756028, 7.696562, 7.436878], [6.344218, 1.618757, 6.789789], [7.756028, 3.913319, 6.170851]]}}, {"cell": "Σ9(221) tilt boundary with one Mn", "site": "in place of one Al, with the grains slid, 11 neighbours at 2.61–2.77 Å and the next at 3.89, +2.9 µB", "energy_from_the_grain_eV": 0.085, "dft_version": "0.2.0", "k_mesh": [6, 6, 2], "energy_eV": -55238.05445376171, "stress_GPa": [[1.0308, -0.0, -0.0], [-0.0, 0.7581, -0.3899], [-0.0, -0.3899, 0.51]], "total_site_moment_bohr_magnetons": 2.73, "start_made_by": "relaxation in the learned potential PET-OMat", "start_angstrom": {"symbols": ["Al", "Al", "Al", "Al", "Al", "Al", "Al", "Al", "Al", "Al", "Al", "Al", "Al", "Al", "Al", "Al", "Al", "Al", "Al", "Al", "Al", "Al", "Al", "Al", "Al", "Al", "Al", "Al", "Al", "Al", "Al", "Al", "Al", "Al", "Al", "Al", "Al", "Al", "Al", "Al", "Al", "Al", "Al", "Al", "Al", "Al", "Al", "Al", "Al", "Al", "Al", "Al", "Al", "Al", "Al", "Al", "Al", "Al", "Al", "Al", "Al", "Al", "Al", "Al", "Al", "Al", "Al", "Mn", "Al", "Al", "Al", "Al", "Al", "Al", "Al", "Al", "Al", "Al", "Al", "Al", "Al", "Al", "Al", "Al", "Al", "Al", "Al", "Al", "Al", "Al", "Al", "Al", "Al", "Al", "Al", "Al"], "cell": [[8.470856, 0.0, 0.0], [0.0, 8.470856, 0.0], [0.0, -1.976533, 22.169873]], "positions": [[0.62073, 5.898653, 17.330391], [2.065941, -0.158738, 17.178875], [0.624052, 3.020884, 18.438229], [2.016882, 5.091911, 19.447754], [0.646452, -1.075881, 19.690099], [2.097206, 1.354871, 20.143161], [0.62965, 3.698706, 21.186629], [2.144693, 6.01792, 21.961357], [0.71112, 1.891751, 0.110635], [2.10032, 4.167809, 0.812844], [0.691435, 6.629206, 1.838581], [2.104262, 9.166038, 2.215821], [0.685544, 2.273325, 3.970625], [2.099021, 4.68567, 3.437461], [0.697617, 5.991387, 5.453134], [2.110268, -0.213624, 4.727833], [0.718265, 2.026482, 15.988492], [2.108986, 4.404258, 15.493833], [0.70245, -1.617378, 14.809649], [2.108721, 0.651949, 14.053186], [0.706319, 3.056146, 13.391542], [2.111167, 5.413834, 12.810333], [0.701348, -0.71365, 12.049006], [2.115206, 1.667719, 11.417291], [0.699422, 4.021568, 10.747855], [2.111055, 6.363737, 10.083455], [0.699037, 0.290359, 9.410514], [2.110361, 2.626362, 8.718165], [0.698606, 4.991771, 8.071247], [2.110899, 7.365713, 7.441724], [0.697718, 1.225144, 6.696489], [2.108107, 3.58975, 6.079355], [3.521544, 5.901619, 17.330033], [4.977146, -0.158738, 17.178875], [3.521544, 3.000477, 18.433255], [5.026206, 5.091911, 19.447754], [3.521544, -1.023152, 19.693534], [4.945882, 1.354871, 20.143161], [3.521544, 3.698093, 21.221589], [4.898395, 6.01792, 21.961357], [3.521544, 1.931511, 0.110517], [4.942768, 4.167809, 0.812844], [3.521544, 6.659833, 1.989877], [4.938826, 9.166038, 2.215821], [3.521544, 2.289205, 3.975045], [4.944067, 4.68567, 3.437461], [3.521544, 5.986052, 5.441607], [4.93282, -0.213624, 4.727833], [3.521544, 1.955216, 16.029535], [4.934102, 4.404258, 15.493833], [3.521544, -1.611441, 14.793449], [4.934367, 0.651949, 14.053186], [3.521544, 3.061719, 13.433142], [4.93192, 5.413834, 12.810333], [3.521544, -0.71523, 12.054244], [4.927882, 1.667719, 11.417291], [3.521544, 4.019561, 10.754295], [4.932033, 6.363737, 10.083455], [3.521544, 0.288953, 9.405108], [4.932726, 2.626362, 8.718165], [3.521544, 4.990564, 8.070806], [4.932188, 7.365713, 7.441724], [3.521544, 1.225675, 6.692779], [4.934981, 3.58975, 6.079355], [6.422357, 5.898653, 17.330391], [7.756972, 0.350077, 17.565574], [6.419035, 3.020884, 18.438229], [7.756972, 5.098249, 19.39134], [6.396636, -1.075881, 19.690099], [7.756972, 1.313846, 20.245688], [6.413437, 3.698706, 21.186629], [7.756972, 6.033533, 21.76411], [6.331967, 1.891751, 0.110635], [7.756972, 4.126882, 0.842903], [6.351653, 6.629206, 1.838581], [7.756972, 9.107743, 2.149076], [6.357544, 2.273325, 3.970625], [7.756972, 4.700745, 3.444947], [6.345471, 5.991387, 5.453134], [7.756972, -0.21006, 4.710719], [6.324822, 2.026482, 15.988492], [7.756972, 4.420177, 15.373337], [6.340637, -1.617378, 14.809649], [7.756972, 0.649424, 14.057263], [6.336769, 3.056146, 13.391542], [7.756972, 5.426142, 12.776616], [6.34174, -0.71365, 12.049006], [7.756972, 1.664231, 11.420865], [6.343666, 4.021568, 10.747855], [7.756972, 6.367777, 10.073687], [6.34405, 0.290359, 9.410514], [7.756972, 2.62699, 8.723596], [6.344482, 4.991771, 8.071247], [7.756972, 7.371012, 7.439189], [6.34537, 1.225144, 6.696489], [7.756972, 3.589303, 6.086256]]}, "relaxed_by_dft_angstrom": {"symbols": ["Al", "Al", "Al", "Al", "Al", "Al", "Al", "Al", "Al", "Al", "Al", "Al", "Al", "Al", "Al", "Al", "Al", "Al", "Al", "Al", "Al", "Al", "Al", "Al", "Al", "Al", "Al", "Al", "Al", "Al", "Al", "Al", "Al", "Al", "Al", "Al", "Al", "Al", "Al", "Al", "Al", "Al", "Al", "Al", "Al", "Al", "Al", "Al", "Al", "Al", "Al", "Al", "Al", "Al", "Al", "Al", "Al", "Al", "Al", "Al", "Al", "Al", "Al", "Al", "Al", "Al", "Al", "Mn", "Al", "Al", "Al", "Al", "Al", "Al", "Al", "Al", "Al", "Al", "Al", "Al", "Al", "Al", "Al", "Al", "Al", "Al", "Al", "Al", "Al", "Al", "Al", "Al", "Al", "Al", "Al", "Al"], "cell": [[8.470856, 0.0, 0.0], [0.0, 8.470856, 0.0], [0.0, -1.976533, 22.169873]], "positions": [[0.647274, 5.954869, 17.295985], [2.088863, -0.140258, 17.154483], [0.651529, 2.978752, 18.4719], [2.054938, 5.093385, 19.385271], [0.679332, -1.044326, 19.701069], [2.101125, 1.360499, 20.232942], [0.656373, 3.690016, 21.233323], [2.125905, 6.034565, 21.899477], [0.703962, 1.899926, 0.151075], [2.104003, 4.165396, 0.847118], [0.696181, 6.62933, 1.843791], [2.10655, 9.129595, 2.210108], [0.690241, 2.243968, 4.002047], [2.102316, 4.648445, 3.456347], [0.696942, 5.975037, 5.41329], [2.109787, -0.214866, 4.747855], [0.703758, 2.038587, 15.993715], [2.101599, 4.405527, 15.456996], [0.695247, -1.595833, 14.771307], [2.108674, 0.68064, 14.065741], [0.700377, 3.062618, 13.382477], [2.10849, 5.426089, 12.788304], [0.70126, -0.699389, 12.053392], [2.112564, 1.662429, 11.410558], [0.699319, 4.030341, 10.742866], [2.111598, 6.374013, 10.082755], [0.697764, 0.280768, 9.400038], [2.10807, 2.626841, 8.730193], [0.699127, 4.98932, 8.064213], [2.11009, 7.351044, 7.43658], [0.697475, 1.236909, 6.703979], [2.109434, 3.584424, 6.072278], [3.521544, 5.914385, 17.283972], [4.954224, -0.140258, 17.154483], [3.521544, 2.962949, 18.471263], [4.988149, 5.093385, 19.385271], [3.521544, -0.992447, 19.659506], [4.941962, 1.360499, 20.232942], [3.521544, 3.698158, 21.261508], [4.917183, 6.034565, 21.899477], [3.521544, 1.925479, 0.147136], [4.939085, 4.165396, 0.847118], [3.521544, 6.647086, 1.93964], [4.936538, 9.129595, 2.210108], [3.521544, 2.246247, 4.006714], [4.940771, 4.648445, 3.456347], [3.521544, 5.972681, 5.408085], [4.933301, -0.214866, 4.747855], [3.521544, 2.012576, 16.014489], [4.941488, 4.405527, 15.456996], [3.521544, -1.58981, 14.768256], [4.934414, 0.68064, 14.065741], [3.521544, 3.066827, 13.401864], [4.934597, 5.426089, 12.788304], [3.521544, -0.700727, 12.059607], [4.930524, 1.662429, 11.410558], [3.521544, 4.030164, 10.745675], [4.931489, 6.374013, 10.082755], [3.521544, 0.278124, 9.397702], [4.935018, 2.626841, 8.730193], [3.521544, 4.989981, 8.063045], [4.932998, 7.351044, 7.43658], [3.521544, 1.236986, 6.702268], [4.933654, 3.584424, 6.072278], [6.395814, 5.954869, 17.295985], [7.756972, 0.23753, 17.560672], [6.391559, 2.978752, 18.4719], [7.756972, 5.095705, 19.356175], [6.363756, -1.044326, 19.701069], [7.756972, 1.313793, 20.259517], [6.386715, 3.690016, 21.233323], [7.756972, 6.032459, 21.796121], [6.339126, 1.899926, 0.151075], [7.756972, 4.13771, 0.853397], [6.346907, 6.62933, 1.843791], [7.756972, 9.088793, 2.176726], [6.352847, 2.243968, 4.002047], [7.756972, 4.663351, 3.450127], [6.346145, 5.975037, 5.41329], [7.756972, -0.207812, 4.74073], [6.33933, 2.038587, 15.993715], [7.756972, 4.417336, 15.409972], [6.347841, -1.595833, 14.771307], [7.756972, 0.678553, 14.063986], [6.342711, 3.062618, 13.382477], [7.756972, 5.425985, 12.771606], [6.341828, -0.699389, 12.053392], [7.756972, 1.660506, 11.411138], [6.343769, 4.030341, 10.742866], [7.756972, 6.376195, 10.076243], [6.345324, 0.280768, 9.400038], [7.756972, 2.626688, 8.733495], [6.343961, 4.98932, 8.064213], [7.756972, 7.353927, 7.435197], [6.345612, 1.236909, 6.703979], [7.756972, 3.585331, 6.076337]]}}, {"cell": "Σ9(221) tilt boundary with one Mn", "site": "in place of one Al, with the grains slid, 11 neighbours at 2.60–2.77 Å and the next at 3.91, +2.9 µB", "energy_from_the_grain_eV": 0.201, "dft_version": "0.2.0", "k_mesh": [6, 6, 2], "energy_eV": -55237.94790506486, "stress_GPa": [[1.0737, -0.0, -0.0], [-0.0, 0.6326, 0.1714], [-0.0, 0.1714, 0.3114]], "total_site_moment_bohr_magnetons": 2.68, "start_made_by": "relaxation in the learned potential PET-OMat", "start_angstrom": {"symbols": ["Al", "Al", "Al", "Al", "Al", "Al", "Al", "Al", "Al", "Al", "Al", "Al", "Al", "Al", "Al", "Al", "Al", "Al", "Al", "Al", "Al", "Al", "Al", "Al", "Al", "Al", "Al", "Al", "Al", "Al", "Al", "Al", "Al", "Al", "Al", "Al", "Al", "Al", "Al", "Al", "Al", "Al", "Al", "Al", "Al", "Al", "Mn", "Al", "Al", "Al", "Al", "Al", "Al", "Al", "Al", "Al", "Al", "Al", "Al", "Al", "Al", "Al", "Al", "Al", "Al", "Al", "Al", "Al", "Al", "Al", "Al", "Al", "Al", "Al", "Al", "Al", "Al", "Al", "Al", "Al", "Al", "Al", "Al", "Al", "Al", "Al", "Al", "Al", "Al", "Al", "Al", "Al", "Al", "Al", "Al", "Al"], "cell": [[8.470856, 0.0, 0.0], [0.0, 8.470856, 0.0], [0.0, -1.976533, 22.169873]], "positions": [[0.697431, 6.354195, 17.260664], [2.110229, 0.306401, 17.636678], [0.694916, 2.725052, 18.532787], [2.109005, 4.989765, 19.227346], [0.693075, -1.043024, 19.838021], [2.10667, 1.307782, 20.443741], [0.696535, 3.627914, 21.27724], [2.102292, 6.009817, 21.804624], [0.700928, 1.906277, 0.293032], [2.106873, 4.160957, 1.083665], [0.696875, 6.641906, 1.764722], [2.090339, 9.006608, 2.234958], [0.7598, 2.720941, 3.426597], [2.184553, 5.133428, 3.588107], [0.77414, 5.8774, 5.718879], [2.180066, -0.524662, 4.686366], [0.699201, 2.055215, 15.96208], [2.110196, 4.504713, 15.591801], [0.700042, -1.631758, 14.629056], [2.111357, 0.671669, 14.012118], [0.698765, 3.086674, 13.41762], [2.112908, 5.377509, 12.73047], [0.704289, -0.714174, 11.964864], [2.112579, 1.648572, 11.382084], [0.696038, 3.94173, 10.743391], [2.111088, 6.30455, 10.034756], [0.715746, 0.260628, 9.328618], [2.101789, 2.575604, 8.614998], [0.660649, 4.860074, 8.154517], [2.178101, 7.308858, 7.415981], [0.714748, 1.138094, 6.475596], [2.155013, 3.563563, 5.927513], [3.521544, 6.355269, 17.262867], [4.932859, 0.306401, 17.636678], [3.521544, 2.722032, 18.51847], [4.934083, 4.989765, 19.227346], [3.521544, -1.041086, 19.841234], [4.936417, 1.307782, 20.443741], [3.521544, 3.612673, 21.236185], [4.940796, 6.009817, 21.804624], [3.521544, 1.91088, 0.292542], [4.936215, 4.160957, 1.083665], [3.521544, 6.620363, 1.637283], [4.952749, 9.006608, 2.234958], [3.521544, 2.072657, 3.934044], [4.858534, 5.133428, 3.588107], [3.521544, 5.87273, 5.663086], [4.863021, -0.524662, 4.686366], [3.521544, 2.059131, 15.949512], [4.932892, 4.504713, 15.591801], [3.521544, -1.632609, 14.629421], [4.93173, 0.671669, 14.012118], [3.521544, 3.09011, 13.395756], [4.93018, 5.377509, 12.73047], [3.521544, -0.723518, 11.952083], [4.930508, 1.648572, 11.382084], [3.521544, 3.955579, 10.677426], [4.932, 6.30455, 10.034756], [3.521544, 0.291197, 9.339037], [4.941299, 2.575604, 8.614998], [3.521544, 4.918391, 7.994349], [4.864987, 7.308858, 7.415981], [3.521544, 1.202395, 6.589552], [4.888075, 3.563563, 5.927513], [6.345657, 6.354195, 17.260664], [7.756972, 0.305241, 17.629792], [6.348171, 2.725052, 18.532787], [7.756972, 4.995852, 19.237327], [6.350013, -1.043024, 19.838021], [7.756972, 1.309299, 20.452099], [6.346552, 3.627914, 21.27724], [7.756972, 6.007212, 21.848623], [6.34216, 1.906277, 0.293032], [7.756972, 4.148084, 1.062063], [6.346213, 6.641906, 1.764722], [7.756972, 9.086119, 2.283034], [6.283288, 2.720941, 3.426597], [7.756972, 5.122667, 3.576785], [6.268948, 5.8774, 5.718879], [7.756972, -0.473502, 4.68396], [6.343886, 2.055215, 15.96208], [7.756972, 4.501128, 15.601632], [6.343046, -1.631758, 14.629056], [7.756972, 0.673483, 14.0113], [6.344323, 3.086674, 13.41762], [7.756972, 5.379911, 12.74756], [6.338799, -0.714174, 11.964864], [7.756972, 1.635715, 11.369922], [6.347049, 3.94173, 10.743391], [7.756972, 6.323032, 10.082351], [6.327341, 0.260628, 9.328618], [7.756972, 2.507438, 8.606116], [6.382439, 4.860074, 8.154517], [7.756972, 7.308035, 7.474404], [6.328339, 1.138094, 6.475596], [7.756972, 3.481441, 5.919555]]}, "relaxed_by_dft_angstrom": {"symbols": ["Al", "Al", "Al", "Al", "Al", "Al", "Al", "Al", "Al", "Al", "Al", "Al", "Al", "Al", "Al", "Al", "Al", "Al", "Al", "Al", "Al", "Al", "Al", "Al", "Al", "Al", "Al", "Al", "Al", "Al", "Al", "Al", "Al", "Al", "Al", "Al", "Al", "Al", "Al", "Al", "Al", "Al", "Al", "Al", "Al", "Al", "Mn", "Al", "Al", "Al", "Al", "Al", "Al", "Al", "Al", "Al", "Al", "Al", "Al", "Al", "Al", "Al", "Al", "Al", "Al", "Al", "Al", "Al", "Al", "Al", "Al", "Al", "Al", "Al", "Al", "Al", "Al", "Al", "Al", "Al", "Al", "Al", "Al", "Al", "Al", "Al", "Al", "Al", "Al", "Al", "Al", "Al", "Al", "Al", "Al", "Al"], "cell": [[8.470856, 0.0, 0.0], [0.0, 8.470856, 0.0], [0.0, -1.976533, 22.169873]], "positions": [[0.6968, 6.348446, 17.240002], [2.110678, 0.310567, 17.686523], [0.697416, 2.734025, 18.55513], [2.109801, 5.019584, 19.19393], [0.695372, -1.043881, 19.825813], [2.106006, 1.291394, 20.451961], [0.697911, 3.636132, 21.265069], [2.107496, 6.000481, 21.804934], [0.699935, 1.886576, 0.315911], [2.111436, 4.155541, 1.02036], [0.70718, 6.644329, 1.75361], [2.106763, 8.99811, 2.240281], [0.727526, 2.678096, 3.410068], [2.165865, 5.026073, 3.547269], [0.748207, 5.888285, 5.615562], [2.155796, -0.460944, 4.718668], [0.698511, 2.075216, 15.973233], [2.109524, 4.494787, 15.531045], [0.699475, -1.609953, 14.632791], [2.109929, 0.69151, 14.04263], [0.698787, 3.077571, 13.395368], [2.111706, 5.384038, 12.730831], [0.701744, -0.71201, 11.998592], [2.11157, 1.633736, 11.39427], [0.696155, 3.955765, 10.726707], [2.11029, 6.314707, 10.051155], [0.705413, 0.249595, 9.355344], [2.105502, 2.574135, 8.651006], [0.678906, 4.879898, 8.096919], [2.148648, 7.302325, 7.438617], [0.706323, 1.149038, 6.555854], [2.117168, 3.536517, 5.963583], [3.521544, 6.350431, 17.238517], [4.93241, 0.310567, 17.686523], [3.521544, 2.732246, 18.54781], [4.933287, 5.019584, 19.19393], [3.521544, -1.039559, 19.824719], [4.937082, 1.291394, 20.451961], [3.521544, 3.636278, 21.245418], [4.935591, 6.000481, 21.804934], [3.521544, 1.891744, 0.306199], [4.931652, 4.155541, 1.02036], [3.521544, 6.62509, 1.696649], [4.936325, 8.99811, 2.240281], [3.521544, 2.182298, 3.92273], [4.877222, 5.026073, 3.547269], [3.521544, 5.874972, 5.597614], [4.887291, -0.460944, 4.718668], [3.521544, 2.077589, 15.966678], [4.933563, 4.494787, 15.531045], [3.521544, -1.615912, 14.624956], [4.933159, 0.69151, 14.04263], [3.521544, 3.078342, 13.389511], [4.931382, 5.384038, 12.730831], [3.521544, -0.717615, 11.987828], [4.931518, 1.633736, 11.39427], [3.521544, 3.960508, 10.696676], [4.932798, 6.314707, 10.051155], [3.521544, 0.267423, 9.354834], [4.937585, 2.574135, 8.651006], [3.521544, 4.915756, 8.025652], [4.89444, 7.302325, 7.438617], [3.521544, 1.195346, 6.596165], [4.92592, 3.536517, 5.963583], [6.346288, 6.348446, 17.240002], [7.756972, 0.310843, 17.68717], [6.345672, 2.734025, 18.55513], [7.756972, 5.020807, 19.201931], [6.347716, -1.043881, 19.825813], [7.756972, 1.291288, 20.459786], [6.345177, 3.636132, 21.265069], [7.756972, 5.997934, 21.831339], [6.343152, 1.886576, 0.315911], [7.756972, 4.145116, 1.018803], [6.335908, 6.644329, 1.75361], [7.756972, 9.028559, 2.273777], [6.315561, 2.678096, 3.410068], [7.756972, 5.071976, 3.529591], [6.294881, 5.888285, 5.615562], [7.756972, -0.428616, 4.724847], [6.344576, 2.075216, 15.973233], [7.756972, 4.48877, 15.533499], [6.343613, -1.609953, 14.632791], [7.756972, 0.690681, 14.04029], [6.3443, 3.077571, 13.395368], [7.756972, 5.389545, 12.740124], [6.341343, -0.71201, 11.998592], [7.756972, 1.629214, 11.38549], [6.346933, 3.955765, 10.726707], [7.756972, 6.321366, 10.079364], [6.337674, 0.249595, 9.355344], [7.756972, 2.535308, 8.648367], [6.364181, 4.879898, 8.096919], [7.756972, 7.297282, 7.467305], [6.336765, 1.149038, 6.555854], [7.756972, 3.477522, 5.895443]]}}, {"cell": "Σ9(221) tilt boundary with one Mn", "site": "interstitial, with like sites only 2.82 Å apart, 10 neighbours at 2.41–2.88 Å and the next at 3.92, +2.3 µB", "energy_from_the_grain_eV": 0.521, "dft_version": "0.2.0", "k_mesh": [6, 6, 2], "energy_eV": -55778.03819693472, "stress_GPa": [[0.5929, -0.2707, 0.0123], [-0.2707, 0.0393, -0.0171], [0.0123, -0.0171, -0.5465]], "total_site_moment_bohr_magnetons": 2.18, "start_made_by": "relaxation in the learned potential PET-OMat", "start_angstrom": {"symbols": ["Al", "Al", "Al", "Al", "Al", "Al", "Al", "Al", "Al", "Al", "Al", "Al", "Al", "Al", "Al", "Al", "Al", "Al", "Al", "Al", "Al", "Al", "Al", "Al", "Al", "Al", "Al", "Al", "Al", "Al", "Al", "Al", "Al", "Al", "Al", "Al", "Al", "Al", "Al", "Al", "Al", "Al", "Al", "Al", "Al", "Al", "Al", "Al", "Al", "Al", "Al", "Al", "Al", "Al", "Al", "Al", "Al", "Al", "Al", "Al", "Al", "Al", "Al", "Al", "Al", "Al", "Al", "Al", "Al", "Al", "Al", "Al", "Al", "Al", "Al", "Al", "Al", "Al", "Al", "Al", "Al", "Al", "Al", "Al", "Al", "Al", "Al", "Al", "Al", "Al", "Al", "Al", "Al", "Al", "Al", "Al", "Mn"], "cell": [[8.470856, 0.0, 0.0], [0.0, 8.470856, 0.0], [0.0, -1.976533, 22.169873]], "positions": [[0.715525, 6.105635, 17.309377], [2.128442, 0.08283, 17.153025], [0.715882, 2.175727, 18.54989], [2.126409, 4.561852, 19.159758], [0.707253, -1.37539, 19.801373], [2.129805, 0.877329, 20.50472], [0.696695, 3.177527, 21.123051], [2.135417, 5.648585, 21.711427], [0.669182, 1.479257, 0.343644], [2.135397, 3.675052, 1.037534], [0.710264, 6.089547, 1.372572], [2.163524, 8.778081, 2.222337], [0.607307, 2.405879, 3.48862], [2.03585, 4.659969, 3.554209], [0.698129, 6.072097, 5.740567], [2.162531, 0.314277, 4.857479], [0.707114, 2.331922, 15.947189], [2.119715, 4.683026, 15.400041], [0.705884, -1.343662, 14.791127], [2.122141, 0.922424, 14.075722], [0.707141, 3.308745, 13.368535], [2.120549, 5.669184, 12.787522], [0.708313, -0.469701, 12.066422], [2.119291, 1.892101, 11.420641], [0.706949, 4.246914, 10.777704], [2.124359, 6.584205, 10.093149], [0.701052, 0.512201, 9.425929], [2.127, 2.849952, 8.758966], [0.697565, 5.146544, 8.157074], [2.134399, 7.59735, 7.508962], [0.668829, 1.46886, 6.763067], [2.135332, 3.661507, 6.056953], [3.535039, 6.100435, 17.292563], [4.945893, 0.08725, 17.172088], [3.540502, 2.220239, 18.60808], [4.947966, 4.57146, 19.15764], [3.540944, -1.371112, 19.765123], [4.961418, 0.877725, 20.497033], [3.508724, 3.267867, 21.332923], [4.927503, 5.629251, 21.721982], [3.576635, 1.450795, 0.299162], [4.916012, 3.718369, 1.053437], [3.387082, 6.355844, 1.97578], [5.038883, 8.590475, 2.224258], [3.566689, 2.3639, 3.536907], [5.032999, 4.72352, 3.552411], [3.385791, 6.369141, 5.156293], [5.052698, 0.125188, 4.854506], [3.530461, 2.330393, 15.976877], [4.944284, 4.679847, 15.403103], [3.528708, -1.344444, 14.789175], [4.939364, 0.922509, 14.079276], [3.531509, 3.312385, 13.363397], [4.940513, 5.670335, 12.786505], [3.529055, -0.468471, 12.077906], [4.943953, 1.895446, 11.426578], [3.530892, 4.264211, 10.732419], [4.940105, 6.584865, 10.093966], [3.533892, 0.507437, 9.455002], [4.952489, 2.855351, 8.766637], [3.509768, 5.21187, 7.963582], [4.912221, 7.576676, 7.491962], [3.573248, 1.445838, 6.800684], [4.916088, 3.708087, 6.04189], [6.357885, 6.10941, 17.301943], [7.770455, 0.081741, 17.130059], [6.360747, 2.202647, 18.569008], [7.770964, 4.555953, 19.140357], [6.361003, -1.386299, 19.797589], [7.763928, 0.879979, 20.512165], [6.329186, 3.199907, 21.197565], [7.749878, 5.594433, 21.710716], [6.400045, 1.467614, 0.375461], [7.732067, 3.744675, 1.171613], [6.168019, 6.173773, 1.529537], [7.898515, 8.319969, 2.23635], [6.409894, 2.240263, 3.511572], [7.801625, 5.278156, 3.543667], [6.179846, 6.167827, 5.584838], [7.909833, -0.14615, 4.844444], [6.354168, 2.328767, 15.955914], [7.767093, 4.685283, 15.405909], [6.349813, -1.344178, 14.789474], [7.765063, 0.919979, 14.071494], [6.354084, 3.312382, 13.365671], [7.766094, 5.672246, 12.793369], [6.350219, -0.466337, 12.072054], [7.765638, 1.890583, 11.417814], [6.352712, 4.259104, 10.76026], [7.762562, 6.586314, 10.108611], [6.346307, 0.507218, 9.430318], [7.759591, 2.856564, 8.750767], [6.33131, 5.162574, 8.082184], [7.739153, 7.548966, 7.514237], [6.3943, 1.458534, 6.735367], [7.730922, 3.712351, 5.899347], [1.281758, 6.94276, 3.53978]]}, "relaxed_by_dft_angstrom": {"symbols": ["Al", "Al", "Al", "Al", "Al", "Al", "Al", "Al", "Al", "Al", "Al", "Al", "Al", "Al", "Al", "Al", "Al", "Al", "Al", "Al", "Al", "Al", "Al", "Al", "Al", "Al", "Al", "Al", "Al", "Al", "Al", "Al", "Al", "Al", "Al", "Al", "Al", "Al", "Al", "Al", "Al", "Al", "Al", "Al", "Al", "Al", "Al", "Al", "Al", "Al", "Al", "Al", "Al", "Al", "Al", "Al", "Al", "Al", "Al", "Al", "Al", "Al", "Al", "Al", "Al", "Al", "Al", "Al", "Al", "Al", "Al", "Al", "Al", "Al", "Al", "Al", "Al", "Al", "Al", "Al", "Al", "Al", "Al", "Al", "Al", "Al", "Al", "Al", "Al", "Al", "Al", "Al", "Al", "Al", "Al", "Al", "Mn"], "cell": [[8.470856, 0.0, 0.0], [0.0, 8.470856, 0.0], [0.0, -1.976533, 22.169873]], "positions": [[0.713903, 6.092883, 17.290479], [2.127636, 0.068835, 17.104761], [0.705788, 2.154928, 18.557782], [2.11996, 4.55909, 19.117001], [0.702542, -1.380655, 19.759622], [2.126921, 0.860086, 20.491203], [0.698908, 3.180397, 21.117483], [2.115672, 5.620271, 21.695264], [0.6865, 1.457808, 0.301207], [2.121976, 3.675907, 1.025808], [0.619338, 6.091726, 1.384473], [2.190985, 8.796595, 2.211572], [0.68033, 2.384261, 3.580868], [2.125103, 4.655934, 3.541902], [0.630515, 6.064502, 5.689956], [2.198052, 0.312467, 4.889259], [0.713141, 2.369109, 15.960971], [2.125598, 4.700861, 15.38992], [0.708704, -1.326289, 14.790935], [2.121982, 0.941307, 14.101284], [0.709418, 3.314438, 13.372482], [2.121131, 5.682088, 12.789347], [0.707886, -0.455625, 12.092504], [2.119756, 1.891913, 11.433824], [0.702916, 4.258737, 10.783821], [2.119128, 6.599319, 10.107531], [0.701471, 0.504995, 9.447012], [2.125529, 2.850481, 8.789718], [0.70016, 5.155604, 8.160004], [2.115538, 7.579249, 7.504272], [0.688037, 1.471173, 6.80133], [2.123108, 3.682711, 6.066714], [3.536941, 6.098554, 17.288469], [4.94665, 0.075468, 17.110855], [3.532291, 2.193798, 18.592128], [4.938007, 4.566144, 19.129061], [3.535802, -1.389398, 19.765651], [4.951153, 0.868891, 20.493168], [3.50946, 3.228902, 21.279074], [4.918236, 5.592668, 21.725375], [3.581096, 1.455599, 0.286543], [4.922985, 3.717832, 1.054399], [3.387798, 6.313103, 1.783149], [5.01719, 8.578341, 2.227895], [3.621207, 2.349966, 3.569727], [4.994205, 4.763152, 3.540196], [3.400169, 6.294031, 5.297852], [5.028315, 0.107631, 4.865387], [3.534987, 2.365644, 15.976373], [4.946002, 4.697707, 15.390984], [3.533514, -1.327691, 14.792158], [4.942264, 0.941942, 14.101918], [3.533371, 3.318106, 13.368456], [4.944195, 5.684902, 12.784044], [3.530373, -0.453625, 12.095405], [4.942525, 1.899045, 11.432818], [3.528471, 4.272831, 10.753653], [4.934297, 6.599242, 10.099461], [3.531723, 0.502066, 9.446085], [4.949522, 2.864455, 8.786848], [3.511199, 5.197126, 8.022459], [4.911567, 7.551951, 7.478331], [3.577039, 1.472088, 6.821735], [4.920393, 3.728327, 6.039667], [6.355108, 6.10229, 17.291291], [7.77, 0.068731, 17.100455], [6.351616, 2.188148, 18.579149], [7.76142, 4.557537, 19.10299], [6.348743, -1.394362, 19.777851], [7.756877, 0.859622, 20.499523], [6.33205, 3.201569, 21.209888], [7.741177, 5.594944, 21.686511], [6.37886, 1.443319, 0.352122], [7.735962, 3.708423, 1.08226], [6.242355, 6.190024, 1.579456], [7.870446, 8.438736, 2.224955], [6.431355, 2.292726, 3.569417], [7.822059, 4.985596, 3.536973], [6.257882, 6.173207, 5.492685], [7.880978, -0.033803, 4.863369], [6.360362, 2.364523, 15.967649], [7.768847, 4.699759, 15.393639], [6.352526, -1.328818, 14.791877], [7.767665, 0.941059, 14.098005], [6.357428, 3.317622, 13.367677], [7.766523, 5.684608, 12.792026], [6.35088, -0.450789, 12.092738], [7.762215, 1.893432, 11.431542], [6.353165, 4.273066, 10.762501], [7.757341, 6.60114, 10.115796], [6.342773, 0.501497, 9.437331], [7.759661, 2.853069, 8.781523], [6.334923, 5.17758, 8.073851], [7.735385, 7.554315, 7.514657], [6.373975, 1.455779, 6.763494], [7.729638, 3.707359, 6.004124], [1.228474, 6.973706, 3.540235]]}}, {"cell": "clean Σ5(100) twist boundary", "dft_version": "0.2.0", "k_mesh": [6, 6, 3], "energy_eV": -54036.166328164334, "stress_GPa": [[-0.0822, -0.0, -0.0], [-0.0, -0.0822, -0.0], [-0.0, -0.0, 0.0607]], "total_site_moment_bohr_magnetons": 0.0, "start_made_by": "relaxation in the learned potential PET-OMat", "start_angstrom": {"symbols": ["Al", "Al", "Al", "Al", "Al", "Al", "Al", "Al", "Al", "Al", "Al", "Al", "Al", "Al", "Al", "Al", "Al", "Al", "Al", "Al", "Al", "Al", "Al", "Al", "Al", "Al", "Al", "Al", "Al", "Al", "Al", "Al", "Al", "Al", "Al", "Al", "Al", "Al", "Al", "Al", "Al", "Al", "Al", "Al", "Al", "Al", "Al", "Al", "Al", "Al", "Al", "Al", "Al", "Al", "Al", "Al", "Al", "Al", "Al", "Al", "Al", "Al", "Al", "Al", "Al", "Al", "Al", "Al", "Al", "Al", "Al", "Al", "Al", "Al", "Al", "Al", "Al", "Al", "Al", "Al", "Al", "Al", "Al", "Al", "Al", "Al", "Al", "Al", "Al", "Al", "Al", "Al", "Al", "Al", "Al", "Al", "Al", "Al", "Al", "Al"], "cell": [[8.470856, -2.823619, 0.0], [2.823619, 8.470856, 0.0], [0.0, 0.0, 20.58118]], "positions": [[8.517348, 2.844556, 16.66995], [2.781932, 2.82742, 16.66995], [2.834589, 5.615518, 16.66995], [8.473259, -2.81125, 16.311256], [8.464691, 0.056458, 16.66995], [9.920621, 4.264508, 18.564726], [4.254542, 4.212245, 18.564726], [7.044739, 1.459731, 18.564726], [1.37866, 1.407468, 18.564726], [9.885069, 1.424179, 18.669781], [8.473259, -2.81125, 0.010575], [8.441166, 0.01329, 0.010575], [8.47418, 2.868081, 0.010575], [2.8251, 2.803895, 0.010575], [2.858114, 5.658686, 0.010575], [1.37866, 1.407468, 2.037605], [9.885069, 1.424179, 1.93255], [9.920621, 4.264508, 2.037605], [4.254542, 4.212245, 2.037605], [7.044739, 1.459731, 2.037605], [2.781932, 2.82742, 3.932381], [2.834589, 5.615518, 3.932381], [5.64964, 2.835988, 4.291075], [8.464691, 0.056458, 3.932381], [8.517348, 2.844556, 3.932381], [3.141691, 6.536823, 14.222971], [8.15759, -0.864847, 14.222971], [7.596043, 3.151658, 14.222971], [9.885069, 1.424179, 14.581665], [3.703238, 2.520319, 14.222971], [7.943236, 1.160232, 12.328196], [1.678159, 2.305965, 12.328196], [9.621122, 3.366012, 12.328196], [3.356045, 4.511744, 12.328196], [5.64964, 2.835988, 12.22314], [9.885069, 1.424179, 10.301166], [3.654588, 2.527399, 10.301166], [3.13461, 6.488174, 10.301166], [8.16467, -0.816198, 10.301166], [7.644692, 3.144577, 10.301166], [3.356045, 4.511744, 8.274135], [8.473259, -2.81125, 8.379191], [7.943236, 1.160232, 8.274135], [1.678159, 2.305965, 8.274135], [9.621122, 3.366012, 8.274135], [8.15759, -0.864847, 6.37936], [7.596043, 3.151658, 6.37936], [9.885069, 1.424179, 6.020666], [3.703238, 2.520319, 6.37936], [3.141691, 6.536823, 6.37936], [2.870111, 0.020937, 16.66995], [8.42917, 5.651039, 16.66995], [5.658208, -0.03172, 16.66995], [5.64964, 2.835988, 16.311256], [5.641073, 5.703696, 16.66995], [4.273384, 1.44089, 18.564726], [7.078161, -1.434993, 18.564726], [4.22112, 7.106969, 18.564726], [7.025897, 4.231086, 18.564726], [4.237831, -1.39944, 18.669781], [5.64964, 2.835988, 0.010575], [5.617548, 5.660528, 0.010575], [2.826943, 0.044462, 0.010575], [8.472338, 5.627514, 0.010575], [5.681733, 0.011448, 0.010575], [7.025897, 4.231086, 2.037605], [4.237831, -1.39944, 1.93255], [4.273384, 1.44089, 2.037605], [7.078161, -1.434993, 2.037605], [4.22112, 7.106969, 2.037605], [8.42917, 5.651039, 3.932381], [5.658208, -0.03172, 3.932381], [0.002403, 0.012369, 4.291075], [5.641073, 5.703696, 3.932381], [2.870111, 0.020937, 3.932381], [5.96531, 0.889586, 14.222971], [5.333971, 4.782391, 14.222971], [1.948805, 0.328039, 14.222971], [4.237831, -1.39944, 14.581665], [9.350475, 5.343937, 14.222971], [5.119617, 6.80747, 12.328196], [7.325396, 5.129583, 12.328196], [3.973885, 0.542393, 12.328196], [6.179664, -1.135494, 12.328196], [0.002403, 0.012369, 12.22314], [4.237831, -1.39944, 10.301166], [9.301826, 5.351018, 10.301166], [5.958229, 0.840936, 10.301166], [5.341052, 4.83104, 10.301166], [1.997455, 0.320958, 10.301166], [6.179664, -1.135494, 8.274135], [5.64964, 2.835988, 8.379191], [5.119617, 6.80747, 8.274135], [7.325396, 5.129583, 8.274135], [3.973885, 0.542393, 8.274135], [5.333971, 4.782391, 6.37936], [1.948805, 0.328039, 6.37936], [4.237831, -1.39944, 6.020666], [9.350475, 5.343937, 6.37936], [5.96531, 0.889586, 6.37936]]}, "relaxed_by_dft_angstrom": {"symbols": ["Al", "Al", "Al", "Al", "Al", "Al", "Al", "Al", "Al", "Al", "Al", "Al", "Al", "Al", "Al", "Al", "Al", "Al", "Al", "Al", "Al", "Al", "Al", "Al", "Al", "Al", "Al", "Al", "Al", "Al", "Al", "Al", "Al", "Al", "Al", "Al", "Al", "Al", "Al", "Al", "Al", "Al", "Al", "Al", "Al", "Al", "Al", "Al", "Al", "Al", "Al", "Al", "Al", "Al", "Al", "Al", "Al", "Al", "Al", "Al", "Al", "Al", "Al", "Al", "Al", "Al", "Al", "Al", "Al", "Al", "Al", "Al", "Al", "Al", "Al", "Al", "Al", "Al", "Al", "Al", "Al", "Al", "Al", "Al", "Al", "Al", "Al", "Al", "Al", "Al", "Al", "Al", "Al", "Al", "Al", "Al", "Al", "Al", "Al", "Al"], "cell": [[8.470856, -2.823619, 0.0], [2.823619, 8.470856, 0.0], [0.0, 0.0, 20.58118]], "positions": [[8.516892, 2.835387, 16.662314], [2.782389, 2.836589, 16.662314], [2.825421, 5.615974, 16.662314], [8.473259, -2.811249, 16.359196], [8.47386, 0.056002, 16.662314], [9.909725, 4.260943, 18.573908], [4.250977, 4.223141, 18.573908], [7.048304, 1.448835, 18.573908], [1.389556, 1.411033, 18.573908], [9.885068, 1.424179, 18.658242], [8.473259, -2.811249, 0.010576], [8.453695, 0.012795, 0.010576], [8.473685, 2.855552, 0.010576], [2.825596, 2.816424, 0.010576], [2.845586, 5.659181, 0.010576], [1.389556, 1.411033, 2.028423], [9.885068, 1.424179, 1.944089], [9.909725, 4.260943, 2.028423], [4.250977, 4.223141, 2.028423], [7.048304, 1.448835, 2.028423], [2.782389, 2.836589, 3.940017], [2.825421, 5.615974, 3.940017], [5.64964, 2.835988, 4.243135], [8.47386, 0.056002, 3.940017], [8.516892, 2.835387, 3.940017], [3.134082, 6.541959, 14.230607], [8.165199, -0.869983, 14.230607], [7.590907, 3.144048, 14.230607], [9.885068, 1.424179, 14.533725], [3.708374, 2.527928, 14.230607], [7.933846, 1.153654, 12.319013], [1.684737, 2.296575, 12.319013], [9.614544, 3.375401, 12.319013], [3.365435, 4.518322, 12.319013], [5.64964, 2.835988, 12.234679], [9.885068, 1.424179, 10.301166], [3.66171, 2.53772, 10.301166], [3.12429, 6.495295, 10.301166], [8.174991, -0.823319, 10.301166], [7.637571, 3.134256, 10.301166], [3.365435, 4.518322, 8.283318], [8.473259, -2.811249, 8.367652], [7.933846, 1.153654, 8.283318], [1.684737, 2.296575, 8.283318], [9.614544, 3.375401, 8.283318], [8.165199, -0.869983, 6.371724], [7.590907, 3.144048, 6.371724], [9.885068, 1.424179, 6.068606], [3.708374, 2.527928, 6.371724], [3.134082, 6.541959, 6.371724], [2.869654, 0.011768, 16.662314], [8.429627, 5.660208, 16.662314], [5.649039, -0.031263, 16.662314], [5.64964, 2.835988, 16.359196], [5.650242, 5.703239, 16.662314], [4.262487, 1.437325, 18.573908], [7.074596, -1.424096, 18.573908], [4.224685, 7.096072, 18.573908], [7.036793, 4.234651, 18.573908], [4.237831, -1.39944, 18.658242], [5.64964, 2.835988, 0.010576], [5.630077, 5.660033, 0.010576], [2.826447, 0.031933, 0.010576], [8.472833, 5.640043, 0.010576], [5.669204, 0.011943, 0.010576], [7.036793, 4.234651, 2.028423], [4.237831, -1.39944, 1.944089], [4.262487, 1.437325, 2.028423], [7.074596, -1.424096, 2.028423], [4.224685, 7.096072, 2.028423], [8.429627, 5.660208, 3.940017], [5.649039, -0.031263, 3.940017], [0.002403, 0.01237, 4.243135], [5.650242, 5.703239, 3.940017], [2.869654, 0.011768, 3.940017], [5.957701, 0.894722, 14.230607], [5.34158, 4.777254, 14.230607], [1.943669, 0.32043, 14.230607], [4.237831, -1.39944, 14.533725], [9.355611, 5.351546, 14.230607], [5.110227, 6.800892, 12.319013], [7.331974, 5.120194, 12.319013], [3.967307, 0.551783, 12.319013], [6.189053, -1.128916, 12.319013], [0.002403, 0.01237, 12.234679], [4.237831, -1.39944, 10.301166], [9.308947, 5.361338, 10.301166], [5.947909, 0.848057, 10.301166], [5.351372, 4.823919, 10.301166], [1.990334, 0.310638, 10.301166], [6.189053, -1.128916, 8.283318], [5.64964, 2.835988, 8.367652], [5.110227, 6.800892, 8.283318], [7.331974, 5.120194, 8.283318], [3.967307, 0.551783, 8.283318], [5.34158, 4.777254, 6.371724], [1.943669, 0.32043, 6.371724], [4.237831, -1.39944, 6.068606], [9.355611, 5.351546, 6.371724], [5.957701, 0.894722, 6.371724]]}}, {"cell": "Σ5(100) twist boundary with one Mn", "site": "in place of one Al, 0.0 Å from site 3, with like sites only 2.79 Å apart, 12 neighbours at 2.70–2.92 Å and the next at 4.00, +3.2 µB", "energy_from_the_grain_eV": -0.159, "dft_version": "0.2.0", "k_mesh": [6, 6, 3], "energy_eV": -57400.52403609107, "stress_GPa": [[0.1263, -0.0083, -0.0012], [-0.0083, 0.1622, 0.008], [-0.0012, 0.008, 0.4104]], "total_site_moment_bohr_magnetons": 2.85, "start_made_by": "relaxation in the learned potential PET-OMat", "start_angstrom": {"symbols": ["Al", "Al", "Al", "Al", "Al", "Al", "Al", "Al", "Al", "Al", "Al", "Al", "Al", "Al", "Al", "Al", "Al", "Al", "Al", "Al", "Al", "Al", "Al", "Al", "Al", "Al", "Al", "Al", "Al", "Al", "Al", "Al", "Al", "Al", "Al", "Al", "Al", "Al", "Al", "Al", "Al", "Al", "Mn", "Al", "Al", "Al", "Al", "Al", "Al", "Al", "Al", "Al", "Al", "Al", "Al", "Al", "Al", "Al", "Al", "Al", "Al", "Al", "Al", "Al", "Al", "Al", "Al", "Al", "Al", "Al", "Al", "Al", "Al", "Al", "Al", "Al", "Al", "Al", "Al", "Al", "Al", "Al", "Al", "Al", "Al", "Al", "Al", "Al", "Al", "Al", "Al", "Al", "Al", "Al", "Al", "Al", "Al", "Al", "Al", "Al"], "cell": [[8.470856, -2.823619, 0.0], [2.823619, 8.470856, 0.0], [0.0, 0.0, 20.58118]], "positions": [[8.515414, 2.837038, 16.665737], [2.779636, 2.841036, 16.65971], [2.828325, 5.623662, 16.652536], [8.474059, -2.811507, 16.348178], [8.469565, 0.060778, 16.665589], [9.909574, 4.263644, 18.578975], [4.246773, 4.228929, 18.580441], [7.043849, 1.454486, 18.583495], [1.386791, 1.413243, 18.578384], [9.885611, 1.428052, 18.665741], [8.468344, -2.806021, 0.026428], [8.451424, 0.016842, 0.020718], [8.471948, 2.858448, 0.025501], [2.821185, 2.819354, 0.027846], [2.840867, 5.663064, 0.027936], [1.389192, 1.416762, 2.051705], [9.875262, 1.425768, 1.969413], [9.898913, 4.26653, 2.052218], [4.247984, 4.223349, 2.049169], [7.05064, 1.452729, 2.051114], [2.775754, 2.838557, 3.984543], [2.804659, 5.603777, 3.952935], [5.660191, 2.83841, 4.274613], [8.471803, 0.046757, 3.963379], [8.504886, 2.84542, 3.983093], [3.122554, 6.549477, 14.204219], [8.177631, -0.875216, 14.232243], [7.578928, 3.168505, 14.237935], [9.884544, 1.436497, 14.528622], [3.70456, 2.539417, 14.214586], [7.93915, 1.161553, 12.365102], [1.679185, 2.309568, 12.29095], [9.595164, 3.374856, 12.294655], [3.376826, 4.513359, 12.290493], [5.674463, 2.829111, 12.205552], [9.841634, 1.414171, 10.257052], [3.675275, 2.536854, 10.259373], [3.119859, 6.463292, 10.291469], [8.191533, -0.777318, 10.224984], [7.66452, 3.08272, 10.231537], [3.452691, 4.5131, 8.288034], [8.47336, -2.866924, 8.368662], [7.902518, 1.141616, 8.285989], [1.622467, 2.381024, 8.255263], [9.599133, 3.267495, 8.262111], [8.147091, -0.825404, 6.426068], [7.612038, 3.093119, 6.447255], [9.795579, 1.41086, 6.156467], [3.722695, 2.533222, 6.402801], [3.13719, 6.502125, 6.37315], [2.86681, 0.015315, 16.660173], [8.431322, 5.661391, 16.660959], [5.644636, -0.029552, 16.669583], [5.638796, 2.839052, 16.355388], [5.65244, 5.703687, 16.661944], [4.257518, 1.442857, 18.58223], [7.071116, -1.421255, 18.581729], [4.223819, 7.098323, 18.579336], [7.03422, 4.238901, 18.581558], [4.234303, -1.395716, 18.666472], [5.646563, 2.840356, 0.029188], [5.627826, 5.664366, 0.027395], [2.823997, 0.035909, 0.02408], [8.467991, 5.643883, 0.024238], [5.665193, 0.016881, 0.027843], [7.037911, 4.239564, 2.055488], [4.235497, -1.390713, 1.966836], [4.262164, 1.442207, 2.063272], [7.068308, -1.414782, 2.052151], [4.216218, 7.101492, 2.047862], [8.424279, 5.681886, 3.967074], [5.65595, -0.009604, 3.990992], [-0.014621, 0.003227, 4.265284], [5.637514, 5.709112, 3.956954], [2.862057, 0.013661, 3.970474], [5.94469, 0.893823, 14.235826], [5.333183, 4.783844, 14.217198], [1.952884, 0.325474, 14.213196], [4.238781, -1.40691, 14.526245], [9.357667, 5.36681, 14.214194], [5.110295, 6.811071, 12.302034], [7.343741, 5.140767, 12.306287], [3.972792, 0.565896, 12.298983], [6.223045, -1.100233, 12.281944], [-0.002169, 0.019099, 12.199817], [4.255661, -1.365301, 10.297335], [9.309737, 5.352642, 10.265502], [6.011173, 0.8623, 10.256492], [5.401795, 4.814944, 10.289144], [1.97514, 0.33199, 10.279936], [6.234218, -1.066216, 8.298109], [5.727783, 2.7865, 8.362968], [5.105249, 6.800894, 8.283558], [7.347412, 5.180211, 8.28065], [3.920085, 0.548606, 8.277793], [5.409649, 4.764582, 6.381181], [1.89601, 0.344209, 6.385227], [4.257769, -1.349093, 6.09225], [9.363443, 5.350897, 6.399893], [6.005136, 0.907107, 6.436616]]}, "relaxed_by_dft_angstrom": {"symbols": ["Al", "Al", "Al", "Al", "Al", "Al", "Al", "Al", "Al", "Al", "Al", "Al", "Al", "Al", "Al", "Al", "Al", "Al", "Al", "Al", "Al", "Al", "Al", "Al", "Al", "Al", "Al", "Al", "Al", "Al", "Al", "Al", "Al", "Al", "Al", "Al", "Al", "Al", "Al", "Al", "Al", "Al", "Mn", "Al", "Al", "Al", "Al", "Al", "Al", "Al", "Al", "Al", "Al", "Al", "Al", "Al", "Al", "Al", "Al", "Al", "Al", "Al", "Al", "Al", "Al", "Al", "Al", "Al", "Al", "Al", "Al", "Al", "Al", "Al", "Al", "Al", "Al", "Al", "Al", "Al", "Al", "Al", "Al", "Al", "Al", "Al", "Al", "Al", "Al", "Al", "Al", "Al", "Al", "Al", "Al", "Al", "Al", "Al", "Al", "Al"], "cell": [[8.470856, -2.823619, 0.0], [2.823619, 8.470856, 0.0], [0.0, 0.0, 20.58118]], "positions": [[8.5143, 2.836652, 16.665371], [2.77745, 2.838886, 16.660588], [2.825108, 5.621828, 16.655442], [8.467624, -2.810197, 16.355658], [8.468378, 0.060607, 16.667249], [9.909337, 4.263279, 18.578091], [4.248005, 4.225839, 18.577447], [7.045391, 1.453348, 18.581185], [1.387602, 1.411371, 18.57686], [9.884318, 1.426067, 18.662258], [8.469397, -2.808997, 0.020643], [8.451069, 0.015504, 0.015676], [8.472426, 2.857894, 0.021139], [2.823016, 2.818775, 0.020451], [2.843177, 5.661421, 0.02234], [1.390487, 1.414132, 2.04331], [9.881102, 1.424972, 1.955854], [9.904954, 4.264401, 2.044162], [4.25078, 4.224587, 2.041465], [7.047203, 1.450139, 2.036233], [2.783613, 2.835614, 3.96451], [2.814794, 5.609811, 3.946101], [5.654153, 2.840739, 4.26606], [8.473966, 0.052039, 3.949578], [8.507188, 2.83688, 3.957301], [3.125604, 6.549821, 14.214186], [8.17506, -0.871934, 14.23419], [7.581006, 3.158859, 14.238014], [9.882473, 1.433109, 14.533153], [3.705219, 2.534651, 14.222575], [7.936642, 1.159188, 12.344722], [1.67953, 2.305675, 12.303324], [9.603599, 3.372326, 12.306905], [3.372934, 4.515232, 12.304551], [5.664789, 2.834213, 12.22369], [9.859096, 1.418109, 10.276603], [3.669838, 2.538814, 10.282829], [3.123336, 6.476001, 10.296591], [8.177597, -0.794572, 10.260187], [7.656556, 3.107511, 10.265745], [3.407684, 4.51405, 8.293242], [8.467507, -2.837099, 8.368571], [7.919187, 1.156219, 8.284058], [1.647735, 2.346768, 8.27578], [9.605345, 3.316029, 8.278049], [8.159965, -0.834454, 6.408372], [7.613163, 3.118516, 6.416334], [9.844247, 1.420191, 6.110574], [3.718022, 2.535929, 6.397654], [3.13729, 6.514232, 6.378782], [2.865082, 0.014077, 16.664203], [8.426507, 5.661537, 16.661814], [5.645722, -0.027666, 16.669256], [5.642468, 2.836945, 16.360603], [5.650701, 5.703964, 16.664237], [4.258098, 1.441581, 18.579307], [7.072445, -1.421494, 18.578851], [4.223257, 7.096641, 18.578461], [7.035574, 4.237763, 18.579951], [4.237166, -1.396929, 18.664367], [5.646236, 2.839342, 0.020977], [5.628495, 5.663223, 0.020983], [2.824674, 0.035512, 0.020438], [8.469919, 5.64306, 0.021373], [5.666207, 0.015692, 0.019897], [7.037494, 4.236962, 2.043909], [4.236416, -1.395903, 1.960319], [4.263776, 1.441529, 2.049928], [7.072213, -1.420853, 2.043029], [4.219405, 7.09936, 2.041652], [8.427204, 5.672086, 3.957411], [5.65277, -0.017441, 3.968289], [-0.005324, 0.007939, 4.260436], [5.643875, 5.705969, 3.954007], [2.863726, 0.012975, 3.958596], [5.954015, 0.892399, 14.235632], [5.33438, 4.780646, 14.225459], [1.950587, 0.326437, 14.221793], [4.240057, -1.402824, 14.528193], [9.355677, 5.358059, 14.22399], [5.112444, 6.806693, 12.314804], [7.339354, 5.133573, 12.31604], [3.96706, 0.560418, 12.311741], [6.205887, -1.112524, 12.304425], [-0.001721, 0.013875, 12.218314], [4.25054, -1.370704, 10.298365], [9.308863, 5.359909, 10.284157], [5.98678, 0.860444, 10.281654], [5.384496, 4.823801, 10.296707], [1.976115, 0.324736, 10.290317], [6.216842, -1.083178, 8.293287], [5.699196, 2.812965, 8.372889], [5.116165, 6.808957, 8.284194], [7.349484, 5.153625, 8.285916], [3.947699, 0.563518, 8.283719], [5.385151, 4.772881, 6.388721], [1.913854, 0.338588, 6.384555], [4.251071, -1.365536, 6.089272], [9.362953, 5.356771, 6.393735], [5.990919, 0.908175, 6.411023]]}}, {"cell": "Σ5(100) twist boundary with one Mn", "site": "in place of one Al, 0.2 Å from site 1, with like sites only 2.62 Å apart, 10 neighbours at 2.57–2.96 Å and the next at 3.78, +3.1 µB", "energy_from_the_grain_eV": 0.139, "dft_version": "0.2.0", "k_mesh": [6, 6, 3], "energy_eV": -57400.22572734433, "stress_GPa": [[0.2368, 0.0322, -0.167], [0.0322, 0.0932, 0.1731], [-0.167, 0.1731, 0.4265]], "total_site_moment_bohr_magnetons": 2.77, "start_made_by": "relaxation in the learned potential PET-OMat", "start_angstrom": {"symbols": ["Al", "Al", "Al", "Al", "Al", "Al", "Al", "Al", "Al", "Al", "Al", "Al", "Al", "Al", "Al", "Al", "Al", "Al", "Al", "Al", "Al", "Al", "Al", "Al", "Al", "Al", "Al", "Al", "Al", "Al", "Al", "Al", "Al", "Al", "Al", "Al", "Al", "Al", "Al", "Al", "Al", "Al", "Al", "Al", "Al", "Al", "Mn", "Al", "Al", "Al", "Al", "Al", "Al", "Al", "Al", "Al", "Al", "Al", "Al", "Al", "Al", "Al", "Al", "Al", "Al", "Al", "Al", "Al", "Al", "Al", "Al", "Al", "Al", "Al", "Al", "Al", "Al", "Al", "Al", "Al", "Al", "Al", "Al", "Al", "Al", "Al", "Al", "Al", "Al", "Al", "Al", "Al", "Al", "Al", "Al", "Al", "Al", "Al", "Al", "Al"], "cell": [[8.470856, -2.823619, 0.0], [2.823619, 8.470856, 0.0], [0.0, 0.0, 20.58118]], "positions": [[8.393843, 2.887397, 16.693115], [2.67205, 2.881266, 16.642033], [2.656728, 5.683529, 16.697655], [8.42873, -2.75671, 16.395304], [8.30608, 0.119064, 16.605736], [9.741837, 4.335578, 18.60482], [4.088593, 4.295359, 18.578324], [6.889447, 1.514459, 18.59643], [1.227588, 1.489833, 18.569949], [9.707628, 1.470329, 18.656988], [8.27669, -2.741318, 0.034105], [8.264124, 0.08505, 0.02333], [8.273703, 2.931882, 0.035126], [2.616727, 2.911898, 0.035896], [2.626348, 5.732556, 0.019457], [1.189252, 1.509702, 2.042108], [9.621511, 1.524867, 2.024108], [9.626144, 4.325025, 2.078122], [3.982888, 4.346487, 2.035011], [6.87141, 1.569747, 2.067629], [2.475941, 2.927557, 4.033565], [2.47803, 5.728451, 3.967144], [5.271469, 2.921713, 3.963487], [8.215521, 0.142936, 3.999437], [8.072956, 3.040008, 4.488112], [3.311678, 6.470302, 14.280343], [8.341033, -0.935401, 14.196182], [7.708849, 3.082561, 14.19341], [9.966453, 1.422721, 14.505666], [3.814682, 2.4794, 14.255851], [8.094854, 1.07514, 12.306636], [1.853776, 2.216231, 12.277221], [9.791577, 3.324996, 12.34313], [3.537664, 4.460391, 12.321156], [5.797247, 2.751523, 12.234204], [10.110744, 1.347649, 10.328175], [3.857816, 2.464789, 10.257625], [3.348294, 6.416201, 10.284282], [8.375328, -0.934174, 10.267035], [7.849256, 3.049326, 10.296341], [3.684648, 4.432607, 8.198049], [8.630753, -2.952165, 8.283028], [8.125513, 1.003418, 8.326234], [1.885332, 2.248467, 8.244745], [9.925379, 3.271855, 8.342371], [8.304209, -1.059779, 6.341898], [7.929023, 3.031121, 6.983157], [9.801857, 1.543814, 6.173257], [3.846833, 2.491764, 6.272823], [3.561734, 6.339079, 6.257953], [2.752524, 0.058273, 16.701965], [8.32118, 5.707028, 16.645328], [5.485942, 0.037037, 16.703167], [5.598282, 2.887091, 16.388058], [5.486021, 5.762728, 16.617337], [4.099377, 1.51737, 18.607046], [6.919138, -1.35316, 18.578733], [4.062309, 7.154094, 18.59263], [6.878445, 4.313142, 18.574317], [4.071973, -1.355203, 18.663663], [5.469587, 2.930031, 0.027498], [5.440001, 5.721402, 0.032952], [2.620792, 0.095762, 0.003252], [8.28089, 5.722085, 0.028315], [5.473484, 0.090126, 0.036869], [6.846224, 4.325085, 2.111941], [4.000899, -1.350925, 1.968374], [4.020251, 1.50978, 1.978222], [6.869089, -1.323291, 2.039286], [3.981636, 7.167207, 2.031894], [8.235842, 5.829164, 3.964757], [5.415989, 0.112311, 3.941412], [-0.147659, 0.076704, 4.155456], [5.33632, 5.785562, 4.042216], [2.679983, 0.072014, 3.909212], [6.116411, 0.824473, 14.282582], [5.513716, 4.720031, 14.208177], [2.071189, 0.260136, 14.207014], [4.324133, -1.400829, 14.499276], [9.477296, 5.29962, 14.27626], [5.288458, 6.741784, 12.296241], [7.509315, 5.073184, 12.311719], [4.127423, 0.511577, 12.308832], [6.357589, -1.181802, 12.322173], [0.176166, -0.087969, 12.235379], [4.429105, -1.443959, 10.283802], [9.513862, 5.324476, 10.326352], [6.134065, 0.754862, 10.296889], [5.555609, 4.725465, 10.302243], [2.176236, 0.223124, 10.218852], [6.371128, -1.182563, 8.175268], [5.87979, 2.738614, 8.31627], [5.38384, 6.673238, 8.24322], [7.610248, 5.04908, 8.341012], [4.213022, 0.54328, 8.206615], [6.060469, 4.440355, 6.176765], [2.102815, 0.246677, 6.40955], [4.413756, -1.306174, 6.13695], [9.404025, 4.942564, 6.215676], [6.492235, 1.221393, 6.086091]]}, "relaxed_by_dft_angstrom": {"symbols": ["Al", "Al", "Al", "Al", "Al", "Al", "Al", "Al", "Al", "Al", "Al", "Al", "Al", "Al", "Al", "Al", "Al", "Al", "Al", "Al", "Al", "Al", "Al", "Al", "Al", "Al", "Al", "Al", "Al", "Al", "Al", "Al", "Al", "Al", "Al", "Al", "Al", "Al", "Al", "Al", "Al", "Al", "Al", "Al", "Al", "Al", "Mn", "Al", "Al", "Al", "Al", "Al", "Al", "Al", "Al", "Al", "Al", "Al", "Al", "Al", "Al", "Al", "Al", "Al", "Al", "Al", "Al", "Al", "Al", "Al", "Al", "Al", "Al", "Al", "Al", "Al", "Al", "Al", "Al", "Al", "Al", "Al", "Al", "Al", "Al", "Al", "Al", "Al", "Al", "Al", "Al", "Al", "Al", "Al", "Al", "Al", "Al", "Al", "Al", "Al"], "cell": [[8.470856, -2.823619, 0.0], [2.823619, 8.470856, 0.0], [0.0, 0.0, 20.58118]], "positions": [[8.480249, 2.863648, 16.680796], [2.7489, 2.867231, 16.661257], [2.774598, 5.648736, 16.680086], [8.450702, -2.790462, 16.364494], [8.419097, 0.087832, 16.648957], [9.862963, 4.300408, 18.589136], [4.204538, 4.258734, 18.580538], [7.0023, 1.486054, 18.588451], [1.341644, 1.450883, 18.576264], [9.834992, 1.455972, 18.66671], [8.422188, -2.768833, 0.023285], [8.397136, 0.057672, 0.023414], [8.421969, 2.901666, 0.026557], [2.7646, 2.86444, 0.026199], [2.785901, 5.694415, 0.034698], [1.328979, 1.468249, 2.046003], [9.802408, 1.474337, 1.989032], [9.83578, 4.304725, 2.057934], [4.194399, 4.266367, 2.05577], [7.003361, 1.512968, 2.055513], [2.726848, 2.882797, 3.976193], [2.747169, 5.655811, 3.930692], [5.684706, 2.885885, 4.302357], [8.388275, 0.103545, 3.978794], [8.450461, 2.937424, 4.08286], [3.186871, 6.514224, 14.237361], [8.215109, -0.900145, 14.218618], [7.621357, 3.115454, 14.22834], [9.912103, 1.417917, 14.531283], [3.736038, 2.501066, 14.24292], [7.985262, 1.11515, 12.320654], [1.732771, 2.264217, 12.300991], [9.665685, 3.34958, 12.329322], [3.414418, 4.486805, 12.316594], [5.686516, 2.795362, 12.243376], [9.937738, 1.395382, 10.295476], [3.712859, 2.508588, 10.28468], [3.187582, 6.449101, 10.2867], [8.219602, -0.874159, 10.279874], [7.692176, 3.094721, 10.332079], [3.440982, 4.477962, 8.248029], [8.505008, -2.893192, 8.32982], [7.988973, 1.119368, 8.278256], [1.721845, 2.268352, 8.264695], [9.658363, 3.313053, 8.262639], [8.195854, -0.973345, 6.364928], [7.634333, 3.080218, 6.515416], [9.820208, 1.462562, 6.092664], [3.743252, 2.508395, 6.360718], [3.263098, 6.476422, 6.349049], [2.830718, 0.045803, 16.676383], [8.395183, 5.688052, 16.663008], [5.596139, 0.004705, 16.684992], [5.629024, 2.860577, 16.367438], [5.600324, 5.737843, 16.652492], [4.21498, 1.480056, 18.59222], [7.029277, -1.387777, 18.579623], [4.178174, 7.129266, 18.58443], [6.990388, 4.274083, 18.578222], [4.190127, -1.368347, 18.668495], [5.603344, 2.882535, 0.027021], [5.574281, 5.694253, 0.025743], [2.774513, 0.077617, 0.021424], [8.419858, 5.681382, 0.026145], [5.618333, 0.056474, 0.025295], [6.983965, 4.28316, 2.072212], [4.171471, -1.355707, 1.947198], [4.207212, 1.49849, 2.02951], [7.021437, -1.374586, 2.033708], [4.16327, 7.14168, 2.033688], [8.365864, 5.749588, 3.941836], [5.573819, 0.035456, 3.920224], [-0.035465, 0.030078, 4.228905], [5.551856, 5.768616, 3.984577], [2.815669, 0.066227, 3.926174], [6.00726, 0.862181, 14.242506], [5.386291, 4.74965, 14.225139], [1.977818, 0.290421, 14.214648], [4.263991, -1.404395, 14.531031], [9.38519, 5.327967, 14.246323], [5.157983, 6.768582, 12.301771], [7.377278, 5.096603, 12.323221], [4.014329, 0.523413, 12.311116], [6.237725, -1.159019, 12.314812], [0.046091, -0.026459, 12.222831], [4.302191, -1.425673, 10.28498], [9.359044, 5.318269, 10.294009], [6.009551, 0.811714, 10.293531], [5.417429, 4.776653, 10.293234], [2.040962, 0.276452, 10.279034], [6.241113, -1.180127, 8.230589], [5.742705, 2.792242, 8.34911], [5.205404, 6.756665, 8.269554], [7.420157, 5.052032, 8.279309], [4.048616, 0.542505, 8.25556], [5.516768, 4.70856, 6.387963], [1.993918, 0.286143, 6.386825], [4.307292, -1.363071, 6.07212], [9.344639, 5.164726, 6.301992], [6.110516, 0.931434, 6.322225]]}}, {"cell": "Σ5(100) twist boundary with one Mn", "site": "interstitial, with like sites only 2.71 Å apart, 10 neighbours at 2.38–2.96 Å and the next at 4.15, +1.6 µB", "energy_from_the_grain_eV": 0.43, "dft_version": "0.2.0", "k_mesh": [6, 6, 3], "energy_eV": -57940.34395233484, "stress_GPa": [[-0.5078, -0.0186, 0.6505], [-0.0186, -0.5575, -0.2168], [0.6505, -0.2168, -0.3436]], "total_site_moment_bohr_magnetons": 1.42, "start_made_by": "relaxation in the learned potential PET-OMat", "start_angstrom": {"symbols": ["Al", "Al", "Al", "Al", "Al", "Al", "Al", "Al", "Al", "Al", "Al", "Al", "Al", "Al", "Al", "Al", "Al", "Al", "Al", "Al", "Al", "Al", "Al", "Al", "Al", "Al", "Al", "Al", "Al", "Al", "Al", "Al", "Al", "Al", "Al", "Al", "Al", "Al", "Al", "Al", "Al", "Al", "Al", "Al", "Al", "Al", "Al", "Al", "Al", "Al", "Al", "Al", "Al", "Al", "Al", "Al", "Al", "Al", "Al", "Al", "Al", "Al", "Al", "Al", "Al", "Al", "Al", "Al", "Al", "Al", "Al", "Al", "Al", "Al", "Al", "Al", "Al", "Al", "Al", "Al", "Al", "Al", "Al", "Al", "Al", "Al", "Al", "Al", "Al", "Al", "Al", "Al", "Al", "Al", "Al", "Al", "Al", "Al", "Al", "Al", "Mn"], "cell": [[8.470856, -2.823619, 0.0], [2.823619, 8.470856, 0.0], [0.0, 0.0, 20.58118]], "positions": [[8.300444, 2.899769, 16.725813], [2.511614, 2.771431, 16.647132], [2.503642, 5.852609, 16.771346], [8.37798, -2.688223, 16.448831], [8.232761, 0.136332, 16.612598], [9.675305, 4.361203, 18.657065], [4.063678, 4.273105, 18.345989], [6.859494, 1.507979, 18.609004], [1.198363, 1.473054, 18.608574], [9.675075, 1.458807, 18.686495], [8.312278, -2.756085, 0.048], [8.287965, 0.049795, 0.03109], [8.305439, 2.908433, 0.040024], [2.681175, 2.883575, 0.009522], [2.679702, 5.688242, 0.006607], [1.261531, 1.472897, 2.049615], [9.740402, 1.444906, 1.963934], [9.772405, 4.306394, 2.02764], [4.116534, 4.274097, 2.040473], [6.9095, 1.492417, 2.028752], [2.686796, 2.864742, 3.975759], [2.682411, 5.659201, 3.921569], [5.60581, 2.873446, 4.229428], [8.328762, 0.09953, 3.996463], [8.412958, 2.860388, 3.925071], [3.375585, 6.527775, 14.350911], [8.393353, -0.925672, 14.217738], [7.810496, 3.063084, 14.183515], [9.963254, 1.424257, 14.533471], [3.893702, 2.310735, 14.262196], [8.128183, 1.085083, 12.300325], [1.873338, 2.230225, 12.277622], [9.835458, 3.334235, 12.31767], [3.553055, 4.443312, 12.56334], [5.846214, 2.735094, 12.222834], [10.062483, 1.391581, 10.3117], [3.82534, 2.502188, 10.318627], [3.300843, 6.424485, 10.313456], [8.342312, -0.887524, 10.300356], [7.811699, 3.073013, 10.288125], [3.511366, 4.475819, 8.287676], [8.618549, -2.885078, 8.363624], [8.078842, 1.102637, 8.299397], [1.831984, 2.259422, 8.299466], [9.765857, 3.335453, 8.26598], [8.314336, -0.923167, 6.404828], [7.696858, 3.099087, 6.403077], [9.95041, 1.425246, 6.098721], [3.809543, 2.490493, 6.352389], [3.286619, 6.484474, 6.330516], [2.715096, 0.046405, 16.711289], [8.25722, 5.715406, 16.616651], [5.440906, 0.058477, 16.691591], [5.594942, 2.880362, 16.375858], [5.456332, 5.834193, 16.558417], [4.079598, 1.494805, 18.631707], [6.891075, -1.355719, 18.574999], [4.058392, 7.161538, 18.646088], [6.843165, 4.331666, 18.591659], [4.06296, -1.359706, 18.65848], [5.495953, 2.913758, 0.016449], [5.454151, 5.706717, 0.014693], [2.670583, 0.087629, 0.0384], [8.296673, 5.71134, 0.048927], [5.504627, 0.058371, 0.027793], [6.899577, 4.29088, 2.062169], [4.085104, -1.373929, 1.964525], [4.1302, 1.49335, 2.028683], [6.941212, -1.379662, 2.062187], [4.087284, 7.141081, 2.039598], [8.329096, 5.683875, 3.979404], [5.505622, 0.013071, 3.92332], [-0.038103, 0.049286, 4.229317], [5.501524, 5.746172, 3.997632], [2.76789, 0.042341, 3.925247], [6.206581, 0.811726, 14.29673], [5.748788, 4.770894, 14.137982], [2.095901, 0.252804, 14.198039], [4.395672, -1.360787, 14.460498], [9.534458, 5.28966, 14.292677], [5.290343, 6.750887, 12.263241], [7.587468, 5.05715, 12.252264], [4.165276, 0.484084, 12.300755], [6.384699, -1.186928, 12.33433], [0.173942, -0.063366, 12.250849], [4.407517, -1.454498, 10.280149], [9.500455, 5.310078, 10.279222], [6.110497, 0.775618, 10.297059], [5.509319, 4.745036, 10.321542], [2.156245, 0.259075, 10.289749], [6.330223, -1.176, 8.265962], [5.785612, 2.76317, 8.364216], [5.254955, 6.751858, 8.288551], [7.476903, 5.071563, 8.300509], [4.114649, 0.521859, 8.278534], [5.489727, 4.723429, 6.406579], [2.051227, 0.281229, 6.402901], [4.300188, -1.396811, 6.098832], [9.458039, 5.30756, 6.348744], [6.107699, 0.839885, 6.331685], [3.813293, 4.372988, 15.454665]]}, "relaxed_by_dft_angstrom": {"symbols": ["Al", "Al", "Al", "Al", "Al", "Al", "Al", "Al", "Al", "Al", "Al", "Al", "Al", "Al", "Al", "Al", "Al", "Al", "Al", "Al", "Al", "Al", "Al", "Al", "Al", "Al", "Al", "Al", "Al", "Al", "Al", "Al", "Al", "Al", "Al", "Al", "Al", "Al", "Al", "Al", "Al", "Al", "Al", "Al", "Al", "Al", "Al", "Al", "Al", "Al", "Al", "Al", "Al", "Al", "Al", "Al", "Al", "Al", "Al", "Al", "Al", "Al", "Al", "Al", "Al", "Al", "Al", "Al", "Al", "Al", "Al", "Al", "Al", "Al", "Al", "Al", "Al", "Al", "Al", "Al", "Al", "Al", "Al", "Al", "Al", "Al", "Al", "Al", "Al", "Al", "Al", "Al", "Al", "Al", "Al", "Al", "Al", "Al", "Al", "Al", "Mn"], "cell": [[8.470856, -2.823619, 0.0], [2.823619, 8.470856, 0.0], [0.0, 0.0, 20.58118]], "positions": [[8.296629, 2.906109, 16.733496], [2.49507, 2.757733, 16.650057], [2.506163, 5.858593, 16.769259], [8.358822, -2.68617, 16.437836], [8.213904, 0.146603, 16.619109], [9.689645, 4.358804, 18.656435], [4.057409, 4.270325, 18.407493], [6.85562, 1.507154, 18.620953], [1.196576, 1.475638, 18.6211], [9.675442, 1.464354, 18.682841], [8.309284, -2.758148, 0.047436], [8.291554, 0.055801, 0.034884], [8.306258, 2.910304, 0.040468], [2.67716, 2.879973, 0.009493], [2.680486, 5.695767, 0.008709], [1.257434, 1.471049, 2.05302], [9.746963, 1.453881, 1.962879], [9.775367, 4.310525, 2.037318], [4.111185, 4.273753, 2.04234], [6.905388, 1.497419, 2.035672], [2.685072, 2.865988, 3.976329], [2.690526, 5.659312, 3.929627], [5.586586, 2.872667, 4.236998], [8.340437, 0.109105, 3.987192], [8.410026, 2.86826, 3.924905], [3.359957, 6.531928, 14.321848], [8.389394, -0.935551, 14.223883], [7.817353, 3.065868, 14.175832], [9.956368, 1.39859, 14.533045], [3.898719, 2.28985, 14.259272], [8.130787, 1.082099, 12.288376], [1.865745, 2.226382, 12.288017], [9.822593, 3.33066, 12.309056], [3.556402, 4.437327, 12.501836], [5.849249, 2.739751, 12.226488], [10.070095, 1.382119, 10.315113], [3.82639, 2.496896, 10.318655], [3.300476, 6.423209, 10.312799], [8.343749, -0.880038, 10.296674], [7.812166, 3.075002, 10.287681], [3.515438, 4.472335, 8.285809], [8.619324, -2.877901, 8.359678], [8.085132, 1.104171, 8.292477], [1.837625, 2.262907, 8.295718], [9.771365, 3.328523, 8.26959], [8.312819, -0.914388, 6.398085], [7.703926, 3.103627, 6.403243], [9.965322, 1.413089, 6.091151], [3.811669, 2.490455, 6.351819], [3.286344, 6.494007, 6.33621], [2.696804, 0.05392, 16.720721], [8.26906, 5.704052, 16.627966], [5.438144, 0.048199, 16.685446], [5.58505, 2.855696, 16.376283], [5.471326, 5.828138, 16.587481], [4.083368, 1.487175, 18.621311], [6.89171, -1.355554, 18.584373], [4.052996, 7.165545, 18.643315], [6.851312, 4.321087, 18.600273], [4.065464, -1.356317, 18.66535], [5.484186, 2.910756, 0.013036], [5.453679, 5.705475, 0.015349], [2.671211, 0.088371, 0.038121], [8.296494, 5.708707, 0.04726], [5.507968, 0.065222, 0.031475], [6.891013, 4.288641, 2.058559], [4.08879, -1.367723, 1.96847], [4.127778, 1.499522, 2.032431], [6.938213, -1.375199, 2.06185], [4.08623, 7.136057, 2.039246], [8.32828, 5.684482, 3.974924], [5.512102, 0.019184, 3.930064], [-0.054054, 0.043732, 4.234829], [5.507464, 5.753633, 3.991939], [2.763239, 0.050883, 3.925042], [6.227829, 0.808628, 14.290219], [5.75036, 4.777193, 14.140069], [2.115043, 0.24784, 14.188608], [4.412231, -1.370639, 14.471493], [9.518174, 5.287681, 14.281362], [5.297065, 6.750856, 12.266013], [7.574557, 5.063834, 12.252893], [4.168256, 0.485078, 12.288229], [6.38429, -1.186414, 12.324956], [0.173973, -0.059153, 12.243979], [4.408674, -1.457945, 10.280713], [9.49902, 5.307865, 10.280889], [6.111228, 0.782577, 10.293265], [5.513206, 4.751527, 10.31944], [2.156189, 0.260045, 10.290028], [6.3353, -1.174228, 8.266298], [5.785749, 2.774286, 8.365269], [5.252785, 6.747206, 8.288903], [7.477012, 5.076643, 8.29083], [4.116816, 0.517921, 8.275129], [5.483301, 4.728387, 6.398522], [2.060073, 0.285272, 6.403107], [4.309616, -1.410825, 6.093319], [9.459056, 5.307557, 6.353225], [6.104104, 0.85455, 6.340957], [3.813306, 4.373026, 15.454664]]}}], "run_times": ["r²SCAN equation of state in the DFT code (1 atoms): 5 s on 16 vCPUs (AMD EPYC).", "vibrations with the learned potential PET-OMat (108 atoms): 67 s on 16 vCPUs (Intel Xeon).", "search for sites, and vibrations, with the learned potential PET-OMat, 4 runs (88 to 108 atoms): 120 to 169 s each on 16 vCPUs (AMD EPYC, Intel Xeon).", "r²SCAN relaxation, 5 runs (88 to 108 atoms): 35 to 269 s each on 16 vCPUs (AMD EPYC).", "search for the boundary's structure with the learned potential PET-OMat, 3 runs (88 to 100 atoms): 37 to 52 s each on 16 vCPUs (Intel Xeon).", "r²SCAN relaxation, 9 runs (88 to 101 atoms): 234 to 2,117 s each on 60 vCPUs (AMD EPYC)."]}